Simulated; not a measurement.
{"material": "Be in Au at 800 K", "family": "solutes at the grain boundaries of liners, plugs and other chip metals", "design": {"metal": "Au", "solute": "Be", "kelvin": 800}, "subject": "A solute's segregation to high-angle grain boundaries of a metal", "method": "The DFT code: r²SCAN with PAW at 420 eV and Gaussian smearing of 0.2 eV, extrapolated to none, with spin where the host is Co, and a starting spin on solutes that may keep one. One solute lies in a crystal of 96 to 128 atoms, or at one of three high-angle boundaries in a periodic bicrystal of 80 to 112. The learned potential PET-OMat (or PET-MAD, for Ti, and for O and F in Co, Mo and W) picks up to four sites at each, and DFT relaxes them. The boundaries' widths, the harmonic vibrations and the thermal expansion come from such a potential. White and Coghlan's isotherm combines the sites. Each energy is corrected, from DFT's stress, for the strain that the cell would release if the grain could swell or the boundary widen. The boundary's stiffness is the potential's.", "check_against_measurements": {"summary": "No usable free energy of one solute was found measured in any of these metals, so the checks are on others. On fourteen pairs in Cu, Ni, Al, Pt and Nb, the change between two solutes was 0.28 eV off, against 0.46 for predicting no change, and on ten in Fe it was 0.55 against 0.35, mostly since P and S were 1.1 and 0.7 eV too strong, with nearly every large change in the right direction. The measured values were about 0.6 of ours, so the error grows with the strength. Four pairs in hcp metals were checked, which is too few for a verdict. Ca and Y in Mg (−0.37 and −0.25 eV) were near the −0.32 and −0.27 that we derived from single boundaries' profiles (Mouhib 2024, whose own value from the peak is about −0.16, and Robson 2016). Co and Cr in Zr were too strong by 1.2 and 0.5 eV, against tracer diffusion's −0.07 and 0 (Corvalán Moya 2007), and the cause is unchecked. In an as-grown Ru film, which needn't be at equilibrium, one impurity that segregates in our calculation wasn't enriched at the boundaries (Wang and co-workers). Nothing checks the deepest site or the added volume, and the clean boundaries' energies, which the reports print, failed a check against hot metals, by threefold in W and Mo.", "properties": {"free energy of segregation to the boundaries": {"bar": "unchecked", "least_change_taken_as_resolved": "0.7 eV"}}, "failed": {"a clean boundary's energy": "an error in a change of 0.60 in the logarithm, against a bar of 0.30 and 0.50 for predicting no change"}}, "limits": "Three ordered boundaries stand for a polycrystal's. The sites fill independently, so solutes neither attract nor repel one another, beyond their own images 5 to 10 Å away. Whether the solute would dissolve or precipitate isn't tested. A site is set aside if the boundary rebuilds around it and stays so without the solute. In the small cell one grain can slide about 1 Å towards a solute. Such sites are kept, and their number is rough. A solute with no preference comes out near −0.05 eV, since the sites that are counted can make several monolayers. The boundaries in Ti, hcp Co and Au include twins or other boundaries of low energy, since some that are more general rebuild in the potential. r²SCAN in the DFT code gives hcp Co a fault of −75 mJ/m², against a measured 27 (Korner 1983), and magnetises Pd, which is held nonmagnetic here. The causes are unchecked. A solute with spin starts from one state in each cell, and no lower one is sought. In test cells of non-magnetic metals, of which only Cu's had a grain boundary, other starts lowered none by more than 0.13 eV, except Co in Au (0.7 eV). At the twist boundaries of Ti and hcp Co, the k-mesh lacks some of the cell's symmetry along its long axis, which the DFT code may warn of. The effect wasn't measured.", "values": [{"property": "volume that one dissolved atom adds", "value": -4.278, "unit": "Å³"}, {"property": "free energy of segregation to the boundaries", "value": -0.442, "unit": "eV"}, {"property": "segregation energy at the deepest site that was calculated", "value": -0.811, "unit": "eV"}], "free_energy_of_segregation_eV_by_kelvin": {"400": -0.645, "500": -0.604, "600": -0.553, "700": -0.498, "800": -0.442, "900": -0.385}, "report": "Au is fcc here, with a = 4.124 Å and a bulk modulus of 153 GPa.\nIn the grain, Be (in place of one Au, 8 neighbours at 2.44–2.88 Å and the next at 3.42) changes the volume by -4.28 Å³, or -24% of one Au atom's. The learned potential PET-OMat relaxed that cell, and r²SCAN relaxed it further.\nAnother site there (interstitial, 6 neighbours at 2.24 Å and the next at 3.55) is 0.21 eV higher.\nThe energy to move one Be from the grain to each site, without vibrations, so that a negative one attracts it. The learned potential PET-OMat picked and first relaxed these sites, and r²SCAN in the DFT code relaxed them further wherever its forces asked for that. A site's number names a place in that clean boundary, and is the same for every solute in this metal. Its count can take in other sites that are nearly alike.\n  Σ9(221) tilt, clean 0.28 J/m² at 0 K:\n    -0.71 eV, counted as 7.8 sites/nm² (interstitial, with like sites only 2.91 Å apart, 8 neighbours at 2.30–2.63 Å and the next at 3.56)\n    -0.30 eV, counted as 3.9 sites/nm² (in place of one Au, 0.5 Å from site 1, with like sites only 2.92 Å apart, 10 neighbours at 2.30–3.14 Å and the next at 3.94), with an unstable mode in the potential\n    -0.29 eV, counted as 3.9 sites/nm² (in place of one Au, 0.5 Å from site 1, with like sites only 2.92 Å apart, 7 neighbours at 2.32–2.62 Å and the next at 3.01)\n  Σ11(113) tilt, clean 0.12 J/m² at 0 K:\n    -0.56 eV, counted as 7.1 sites/nm² (interstitial, with like sites only 2.92 Å apart, 8 neighbours at 2.32–2.78 Å and the next at 3.28)\n    -0.19 eV, counted as 7.1 sites/nm² (in place of one Au, with the grains slid, 6 neighbours at 2.29–2.49 Å and the next at 2.96)\n    -0.07 eV, counted as 7.1 sites/nm² (in place of one Au, 0.6 Å from site 1, with like sites only 2.75 Å apart, 9 neighbours at 2.40–2.99 Å and the next at 3.57)\n  Σ5(100) twist, clean 0.32 J/m² at 0 K:\n    -0.81 eV, counted as 9.4 sites/nm² (interstitial, 8 neighbours at 2.34–2.56 Å and the next at 3.25)\n    -0.50 eV, counted as 18.8 sites/nm² (in place of one Au, 0.7 Å from site 1, with like sites only 2.70 Å apart, 9 neighbours at 2.34–2.89 Å and the next at 3.52)\n    Sites set aside, since the metal stayed rebuilt in the potential once the solute was gone: 6.\nTo the three boundaries together, at 800 K and a quarter of a monolayer, the free energy of segregation is -0.44 eV. It would be -0.67 without the vibrations and thermal expansion, which are the learned potential's, on the structures that it relaxed.", "cells": [{"cell": "clean grain", "k_mesh": [3, 3, 3], "energy_eV": -1421658.6467192245, "stress_GPa": [[0.0945, -0.0, -0.0], [-0.0, 0.0945, 0.0], [-0.0, 0.0, 0.0945]], "total_site_moment_bohr_magnetons": 0.0, "start_made_by": "the ideal lattice", "start_angstrom": {"symbols": ["Au", "Au", "Au", "Au", "Au", "Au", "Au", "Au", "Au", "Au", "Au", "Au", "Au", "Au", "Au", "Au", "Au", "Au", "Au", "Au", "Au", "Au", "Au", "Au", "Au", "Au", "Au", "Au", "Au", "Au", "Au", "Au", "Au", "Au", "Au", "Au", "Au", "Au", "Au", "Au", "Au", "Au", "Au", "Au", "Au", "Au", "Au", "Au", "Au", "Au", "Au", "Au", "Au", "Au", "Au", "Au", "Au", "Au", "Au", "Au", "Au", "Au", "Au", "Au", "Au", "Au", "Au", "Au", "Au", "Au", "Au", "Au", "Au", "Au", "Au", "Au", "Au", "Au", "Au", "Au", "Au", "Au", "Au", "Au", "Au", "Au", "Au", "Au", "Au", "Au", "Au", "Au", "Au", "Au", "Au", "Au", "Au", "Au", "Au", "Au", "Au", "Au", "Au", "Au", "Au", "Au", "Au", "Au"], "cell": [[12.3729, 0.0, 0.0], [0.0, 12.3729, 0.0], [0.0, 0.0, 12.3729]], "positions": [[0.0, 0.0, 0.0], [0.0, 2.06215, 2.06215], [2.06215, 0.0, 2.06215], [2.06215, 2.06215, 0.0], [0.0, 0.0, 4.1243], [0.0, 2.06215, 6.18645], [2.06215, 0.0, 6.18645], [2.06215, 2.06215, 4.1243], [0.0, 0.0, 8.2486], [0.0, 2.06215, 10.31075], [2.06215, 0.0, 10.31075], [2.06215, 2.06215, 8.2486], [0.0, 4.1243, 0.0], [0.0, 6.18645, 2.06215], [2.06215, 4.1243, 2.06215], [2.06215, 6.18645, 0.0], [0.0, 4.1243, 4.1243], [0.0, 6.18645, 6.18645], [2.06215, 4.1243, 6.18645], [2.06215, 6.18645, 4.1243], [0.0, 4.1243, 8.2486], [0.0, 6.18645, 10.31075], [2.06215, 4.1243, 10.31075], [2.06215, 6.18645, 8.2486], [0.0, 8.2486, 0.0], [0.0, 10.31075, 2.06215], [2.06215, 8.2486, 2.06215], [2.06215, 10.31075, 0.0], [0.0, 8.2486, 4.1243], [0.0, 10.31075, 6.18645], [2.06215, 8.2486, 6.18645], [2.06215, 10.31075, 4.1243], [0.0, 8.2486, 8.2486], [0.0, 10.31075, 10.31075], [2.06215, 8.2486, 10.31075], [2.06215, 10.31075, 8.2486], [4.1243, 0.0, 0.0], [4.1243, 2.06215, 2.06215], [6.18645, 0.0, 2.06215], [6.18645, 2.06215, 0.0], [4.1243, 0.0, 4.1243], [4.1243, 2.06215, 6.18645], [6.18645, 0.0, 6.18645], [6.18645, 2.06215, 4.1243], [4.1243, 0.0, 8.2486], [4.1243, 2.06215, 10.31075], [6.18645, 0.0, 10.31075], [6.18645, 2.06215, 8.2486], [4.1243, 4.1243, 0.0], [4.1243, 6.18645, 2.06215], [6.18645, 4.1243, 2.06215], [6.18645, 6.18645, 0.0], [4.1243, 4.1243, 4.1243], [4.1243, 6.18645, 6.18645], [6.18645, 4.1243, 6.18645], [6.18645, 6.18645, 4.1243], [4.1243, 4.1243, 8.2486], [4.1243, 6.18645, 10.31075], [6.18645, 4.1243, 10.31075], [6.18645, 6.18645, 8.2486], [4.1243, 8.2486, 0.0], [4.1243, 10.31075, 2.06215], [6.18645, 8.2486, 2.06215], [6.18645, 10.31075, 0.0], [4.1243, 8.2486, 4.1243], [4.1243, 10.31075, 6.18645], [6.18645, 8.2486, 6.18645], [6.18645, 10.31075, 4.1243], [4.1243, 8.2486, 8.2486], [4.1243, 10.31075, 10.31075], [6.18645, 8.2486, 10.31075], [6.18645, 10.31075, 8.2486], [8.2486, 0.0, 0.0], [8.2486, 2.06215, 2.06215], [10.31075, 0.0, 2.06215], [10.31075, 2.06215, 0.0], [8.2486, 0.0, 4.1243], [8.2486, 2.06215, 6.18645], [10.31075, 0.0, 6.18645], [10.31075, 2.06215, 4.1243], [8.2486, 0.0, 8.2486], [8.2486, 2.06215, 10.31075], [10.31075, 0.0, 10.31075], [10.31075, 2.06215, 8.2486], [8.2486, 4.1243, 0.0], [8.2486, 6.18645, 2.06215], [10.31075, 4.1243, 2.06215], [10.31075, 6.18645, 0.0], [8.2486, 4.1243, 4.1243], [8.2486, 6.18645, 6.18645], [10.31075, 4.1243, 6.18645], [10.31075, 6.18645, 4.1243], [8.2486, 4.1243, 8.2486], [8.2486, 6.18645, 10.31075], [10.31075, 4.1243, 10.31075], [10.31075, 6.18645, 8.2486], [8.2486, 8.2486, 0.0], [8.2486, 10.31075, 2.06215], [10.31075, 8.2486, 2.06215], [10.31075, 10.31075, 0.0], [8.2486, 8.2486, 4.1243], [8.2486, 10.31075, 6.18645], [10.31075, 8.2486, 6.18645], [10.31075, 10.31075, 4.1243], [8.2486, 8.2486, 8.2486], [8.2486, 10.31075, 10.31075], [10.31075, 8.2486, 10.31075], [10.31075, 10.31075, 8.2486]]}, "relaxed_by_dft_angstrom": {"symbols": ["Au", "Au", "Au", "Au", "Au", "Au", "Au", "Au", "Au", "Au", "Au", "Au", "Au", "Au", "Au", "Au", "Au", "Au", "Au", "Au", "Au", "Au", "Au", "Au", "Au", "Au", "Au", "Au", "Au", "Au", "Au", "Au", "Au", "Au", "Au", "Au", "Au", "Au", "Au", "Au", "Au", "Au", "Au", "Au", "Au", "Au", "Au", "Au", "Au", "Au", "Au", "Au", "Au", "Au", "Au", "Au", "Au", "Au", "Au", "Au", "Au", "Au", "Au", "Au", "Au", "Au", "Au", "Au", "Au", "Au", "Au", "Au", "Au", "Au", "Au", "Au", "Au", "Au", "Au", "Au", "Au", "Au", "Au", "Au", "Au", "Au", "Au", "Au", "Au", "Au", "Au", "Au", "Au", "Au", "Au", "Au", "Au", "Au", "Au", "Au", "Au", "Au", "Au", "Au", "Au", "Au", "Au", "Au"], "cell": [[12.3729, 0.0, 0.0], [0.0, 12.3729, 0.0], [0.0, 0.0, 12.3729]], "positions": [[0.0, 0.0, 0.0], [0.0, 2.06215, 2.06215], [2.06215, 0.0, 2.06215], [2.06215, 2.06215, 0.0], [0.0, 0.0, 4.1243], [0.0, 2.06215, 6.18645], [2.06215, 0.0, 6.18645], [2.06215, 2.06215, 4.1243], [0.0, 0.0, 8.2486], [0.0, 2.06215, 10.31075], [2.06215, 0.0, 10.31075], [2.06215, 2.06215, 8.2486], [0.0, 4.1243, 0.0], [0.0, 6.18645, 2.06215], [2.06215, 4.1243, 2.06215], [2.06215, 6.18645, 0.0], [0.0, 4.1243, 4.1243], [0.0, 6.18645, 6.18645], [2.06215, 4.1243, 6.18645], [2.06215, 6.18645, 4.1243], [0.0, 4.1243, 8.2486], [0.0, 6.18645, 10.31075], [2.06215, 4.1243, 10.31075], [2.06215, 6.18645, 8.2486], [0.0, 8.2486, 0.0], [0.0, 10.31075, 2.06215], [2.06215, 8.2486, 2.06215], [2.06215, 10.31075, 0.0], [0.0, 8.2486, 4.1243], [0.0, 10.31075, 6.18645], [2.06215, 8.2486, 6.18645], [2.06215, 10.31075, 4.1243], [0.0, 8.2486, 8.2486], [0.0, 10.31075, 10.31075], [2.06215, 8.2486, 10.31075], [2.06215, 10.31075, 8.2486], [4.1243, 0.0, 0.0], [4.1243, 2.06215, 2.06215], [6.18645, 0.0, 2.06215], [6.18645, 2.06215, 0.0], [4.1243, 0.0, 4.1243], [4.1243, 2.06215, 6.18645], [6.18645, 0.0, 6.18645], [6.18645, 2.06215, 4.1243], [4.1243, 0.0, 8.2486], [4.1243, 2.06215, 10.31075], [6.18645, 0.0, 10.31075], [6.18645, 2.06215, 8.2486], [4.1243, 4.1243, 0.0], [4.1243, 6.18645, 2.06215], [6.18645, 4.1243, 2.06215], [6.18645, 6.18645, 0.0], [4.1243, 4.1243, 4.1243], [4.1243, 6.18645, 6.18645], [6.18645, 4.1243, 6.18645], [6.18645, 6.18645, 4.1243], [4.1243, 4.1243, 8.2486], [4.1243, 6.18645, 10.31075], [6.18645, 4.1243, 10.31075], [6.18645, 6.18645, 8.2486], [4.1243, 8.2486, 0.0], [4.1243, 10.31075, 2.06215], [6.18645, 8.2486, 2.06215], [6.18645, 10.31075, 0.0], [4.1243, 8.2486, 4.1243], [4.1243, 10.31075, 6.18645], [6.18645, 8.2486, 6.18645], [6.18645, 10.31075, 4.1243], [4.1243, 8.2486, 8.2486], [4.1243, 10.31075, 10.31075], [6.18645, 8.2486, 10.31075], [6.18645, 10.31075, 8.2486], [8.2486, 0.0, 0.0], [8.2486, 2.06215, 2.06215], [10.31075, 0.0, 2.06215], [10.31075, 2.06215, 0.0], [8.2486, 0.0, 4.1243], [8.2486, 2.06215, 6.18645], [10.31075, 0.0, 6.18645], [10.31075, 2.06215, 4.1243], [8.2486, 0.0, 8.2486], [8.2486, 2.06215, 10.31075], [10.31075, 0.0, 10.31075], [10.31075, 2.06215, 8.2486], [8.2486, 4.1243, 0.0], [8.2486, 6.18645, 2.06215], [10.31075, 4.1243, 2.06215], [10.31075, 6.18645, 0.0], [8.2486, 4.1243, 4.1243], [8.2486, 6.18645, 6.18645], [10.31075, 4.1243, 6.18645], [10.31075, 6.18645, 4.1243], [8.2486, 4.1243, 8.2486], [8.2486, 6.18645, 10.31075], [10.31075, 4.1243, 10.31075], [10.31075, 6.18645, 8.2486], [8.2486, 8.2486, 0.0], [8.2486, 10.31075, 2.06215], [10.31075, 8.2486, 2.06215], [10.31075, 10.31075, 0.0], [8.2486, 8.2486, 4.1243], [8.2486, 10.31075, 6.18645], [10.31075, 8.2486, 6.18645], [10.31075, 10.31075, 4.1243], [8.2486, 8.2486, 8.2486], [8.2486, 10.31075, 10.31075], [10.31075, 8.2486, 10.31075], [10.31075, 10.31075, 8.2486]]}}, {"cell": "grain with one Be", "site": "in place of one Au, 8 neighbours at 2.44–2.88 Å and the next at 3.42", "energy_from_the_grain_eV": 0.0, "k_mesh": [3, 3, 3], "energy_eV": -1408588.1690964988, "stress_GPa": [[0.4898, -0.0, -0.0], [-0.0, 0.4893, 0.0109], [-0.0, 0.0109, 0.3398]], "total_site_moment_bohr_magnetons": 0.0, "start_made_by": "relaxation in the learned potential PET-OMat", "start_angstrom": {"symbols": ["Be", "Au", "Au", "Au", "Au", "Au", "Au", "Au", "Au", "Au", "Au", "Au", "Au", "Au", "Au", "Au", "Au", "Au", "Au", "Au", "Au", "Au", "Au", "Au", "Au", "Au", "Au", "Au", "Au", "Au", "Au", "Au", "Au", "Au", "Au", "Au", "Au", "Au", "Au", "Au", "Au", "Au", "Au", "Au", "Au", "Au", "Au", "Au", "Au", "Au", "Au", "Au", "Au", "Au", "Au", "Au", "Au", "Au", "Au", "Au", "Au", "Au", "Au", "Au", "Au", "Au", "Au", "Au", "Au", "Au", "Au", "Au", "Au", "Au", "Au", "Au", "Au", "Au", "Au", "Au", "Au", "Au", "Au", "Au", "Au", "Au", "Au", "Au", "Au", "Au", "Au", "Au", "Au", "Au", "Au", "Au", "Au", "Au", "Au", "Au", "Au", "Au", "Au", "Au", "Au", "Au", "Au", "Au"], "cell": [[12.3729, 0.0, 0.0], [0.0, 12.3729, 0.0], [0.0, 0.0, 12.3729]], "positions": [[0.001142, 0.024499, -0.777169], [0.001142, 2.040316, 2.194409], [2.036424, -0.002554, 2.182695], [1.78576, 1.793157, 0.030849], [0.001142, -0.001978, 4.248317], [0.001142, 2.118945, 6.202804], [2.11884, 0.00037, 6.203309], [2.085494, 2.085087, 4.176372], [0.001142, 0.000633, 8.139489], [0.001142, 2.059058, 10.215161], [2.050465, -0.000571, 10.234408], [2.093587, 2.094062, 8.221104], [0.001142, 4.093238, 0.014297], [0.001142, 6.186705, 2.071638], [2.045549, 4.081855, 2.038407], [2.03981, 6.188369, 0.014522], [0.001142, 4.173443, 4.154607], [0.001142, 6.195466, 6.209757], [2.091905, 4.162154, 6.194685], [2.085052, 6.190396, 4.103756], [0.001142, 4.167956, 8.257476], [0.001142, 6.189939, 10.332922], [2.054631, 4.09765, 10.352693], [2.084626, 6.193089, 8.282539], [0.001142, 8.283167, 0.018243], [0.001142, 10.340044, 2.170346], [2.047958, 8.291643, 2.043588], [1.836902, 10.545986, 0.034325], [0.001142, 8.209138, 4.149504], [0.001142, 10.257292, 6.204116], [2.091602, 8.221668, 6.196203], [2.084144, 10.290509, 4.171989], [0.001142, 8.223352, 8.270003], [0.001142, 10.338254, 10.254203], [2.053958, 8.283579, 10.353917], [2.09034, 10.28487, 8.228858], [4.092138, 0.007112, 0.016618], [4.077672, 2.048407, 2.039521], [6.187592, 0.007055, 2.071458], [6.187592, 2.043038, 0.014636], [4.169123, 0.003517, 4.151069], [4.157797, 2.094994, 6.194554], [6.187592, 0.003229, 6.207624], [6.187592, 2.087703, 4.10328], [4.161104, 0.003145, 8.262], [4.092137, 2.055936, 10.352858], [6.187592, 0.005965, 10.332101], [6.187592, 2.087668, 8.280315], [4.073026, 4.073979, 0.00979], [4.112676, 6.187258, 2.025209], [6.187592, 4.11252, 2.02463], [6.187592, 6.188588, 0.012262], [4.135425, 4.137814, 4.091084], [4.146237, 6.189273, 6.191767], [6.187592, 4.148954, 6.191071], [6.187592, 6.187518, 4.086365], [4.139956, 4.142967, 8.294819], [4.116178, 6.189039, 10.366672], [6.187592, 4.116554, 10.366441], [6.187592, 6.188698, 8.297105], [4.07556, 8.300764, 0.011075], [4.087527, 10.329761, 2.042683], [6.187592, 8.261971, 2.025632], [6.187592, 10.339197, 0.015939], [4.137489, 8.23934, 4.094077], [4.157598, 10.284823, 6.195284], [6.187592, 8.229806, 6.192351], [6.187592, 10.292358, 4.103778], [4.140388, 8.236866, 8.294577], [4.100411, 10.32322, 10.352783], [6.187592, 8.259547, 10.36661], [6.187592, 10.291954, 8.28112], [8.283046, 0.007112, 0.016618], [8.297513, 2.048407, 2.039521], [10.33876, -0.002554, 2.182695], [10.589425, 1.793157, 0.030849], [8.206061, 0.003517, 4.151069], [8.217388, 2.094994, 6.194554], [10.256345, 0.00037, 6.203309], [10.289691, 2.085087, 4.176372], [8.21408, 0.003145, 8.262], [8.283048, 2.055936, 10.352858], [10.32472, -0.000571, 10.234408], [10.281598, 2.094062, 8.221104], [8.302158, 4.073979, 0.00979], [8.262509, 6.187258, 2.025209], [10.329635, 4.081855, 2.038407], [10.335374, 6.188369, 0.014522], [8.23976, 4.137814, 4.091084], [8.228948, 6.189273, 6.191767], [10.283279, 4.162154, 6.194685], [10.290133, 6.190396, 4.103756], [8.235228, 4.142967, 8.294819], [8.259006, 6.189039, 10.366672], [10.320553, 4.09765, 10.352693], [10.290559, 6.193089, 8.282539], [8.299625, 8.300764, 0.011075], [8.287657, 10.329761, 2.042683], [10.327226, 8.291643, 2.043588], [10.538283, 10.545986, 0.034325], [8.237696, 8.23934, 4.094077], [8.217587, 10.284823, 6.195284], [10.283583, 8.221668, 6.196203], [10.29104, 10.290509, 4.171989], [8.234796, 8.236866, 8.294577], [8.274774, 10.32322, 10.352783], [10.321226, 8.283579, 10.353917], [10.284844, 10.28487, 8.228858]]}, "relaxed_by_dft_angstrom": {"symbols": ["Be", "Au", "Au", "Au", "Au", "Au", "Au", "Au", "Au", "Au", "Au", "Au", "Au", "Au", "Au", "Au", "Au", "Au", "Au", "Au", "Au", "Au", "Au", "Au", "Au", "Au", "Au", "Au", "Au", "Au", "Au", "Au", "Au", "Au", "Au", "Au", "Au", "Au", "Au", "Au", "Au", "Au", "Au", "Au", "Au", "Au", "Au", "Au", "Au", "Au", "Au", "Au", "Au", "Au", "Au", "Au", "Au", "Au", "Au", "Au", "Au", "Au", "Au", "Au", "Au", "Au", "Au", "Au", "Au", "Au", "Au", "Au", "Au", "Au", "Au", "Au", "Au", "Au", "Au", "Au", "Au", "Au", "Au", "Au", "Au", "Au", "Au", "Au", "Au", "Au", "Au", "Au", "Au", "Au", "Au", "Au", "Au", "Au", "Au", "Au", "Au", "Au", "Au", "Au", "Au", "Au", "Au", "Au"], "cell": [[12.3729, 0.0, 0.0], [0.0, 12.3729, 0.0], [0.0, 0.0, 12.3729]], "positions": [[0.001142, 0.033055, -0.686383], [0.001142, 2.029886, 2.091973], [2.028671, 0.000576, 2.089948], [1.945432, 1.948493, 0.024665], [0.001142, 0.001897, 4.164943], [0.001142, 2.083169, 6.196226], [2.081132, 0.002167, 6.19677], [2.068741, 2.069927, 4.139309], [0.001142, 0.003246, 8.204645], [0.001142, 2.049299, 10.31433], [2.038945, 0.00139, 10.324254], [2.070187, 2.07119, 8.253059], [0.001142, 4.12743, 0.019683], [0.001142, 6.188061, 2.078576], [2.056641, 4.103105, 2.054725], [2.062599, 6.189315, 0.012721], [0.001142, 4.137523, 4.137465], [0.001142, 6.190082, 6.19995], [2.07138, 4.136804, 6.195167], [2.070051, 6.188446, 4.121555], [0.001142, 4.13551, 8.264272], [0.001142, 6.18974, 10.324047], [2.059668, 4.110691, 10.338352], [2.067924, 6.190261, 8.266811], [0.001142, 8.252285, 0.021109], [0.001142, 10.347736, 2.088256], [2.056468, 8.27226, 2.057813], [1.958525, 10.419468, 0.028827], [0.001142, 8.240169, 4.138442], [0.001142, 10.296005, 6.197198], [2.070214, 8.24229, 6.196633], [2.068927, 10.307532, 4.139532], [0.001142, 8.249209, 8.269737], [0.001142, 10.345602, 10.33426], [2.056918, 8.269996, 10.338478], [2.067976, 10.308124, 8.256132], [4.125176, 0.001772, 0.02051], [4.101613, 2.05713, 2.054946], [6.187592, 0.002648, 2.07873], [6.187592, 2.063067, 0.012749], [4.13632, 0.002577, 4.138085], [4.13502, 2.071663, 6.195752], [6.187592, 0.001955, 6.200258], [6.187592, 2.071107, 4.121236], [4.130486, 0.001896, 8.267267], [4.1067, 2.058832, 10.339259], [6.187592, 0.002005, 10.324185], [6.187592, 2.068257, 8.267367], [4.099301, 4.099887, 0.008434], [4.122081, 6.188061, 2.056508], [6.187592, 4.122505, 2.056055], [6.187592, 6.187837, 0.01202], [4.127709, 4.128201, 4.120767], [4.130146, 6.188393, 6.196124], [6.187592, 4.13074, 6.196117], [6.187592, 6.188135, 4.12108], [4.129081, 4.129501, 8.270987], [4.123562, 6.188637, 10.335329], [6.187592, 4.12361, 10.335956], [6.187592, 6.188234, 8.267344], [4.101214, 8.274703, 0.008451], [4.104402, 10.319208, 2.057761], [6.187592, 8.25341, 2.057157], [6.187592, 10.313074, 0.012801], [4.127436, 8.248223, 4.122382], [4.134679, 10.305384, 6.196143], [6.187592, 8.245631, 6.196036], [6.187592, 10.306169, 4.122056], [4.128013, 8.24768, 8.270463], [4.108722, 10.317666, 10.337701], [6.187592, 8.251921, 10.334647], [6.187592, 10.307758, 8.266392], [8.250008, 0.001772, 0.02051], [8.273571, 2.05713, 2.054946], [10.346514, 0.000576, 2.089948], [10.429753, 1.948493, 0.024665], [8.238864, 0.002577, 4.138085], [8.240164, 2.071663, 6.195752], [10.294052, 0.002167, 6.19677], [10.306443, 2.069927, 4.139309], [8.244698, 0.001896, 8.267267], [8.268484, 2.058832, 10.339259], [10.336239, 0.00139, 10.324254], [10.304997, 2.07119, 8.253059], [8.275884, 4.099887, 0.008434], [8.253104, 6.188061, 2.056508], [10.318544, 4.103105, 2.054725], [10.312585, 6.189315, 0.012721], [8.247475, 4.128201, 4.120767], [8.245038, 6.188393, 6.196124], [10.303805, 4.136804, 6.195167], [10.305133, 6.188446, 4.121555], [8.246103, 4.129501, 8.270987], [8.251622, 6.188637, 10.335329], [10.315517, 4.110691, 10.338352], [10.30726, 6.190261, 8.266811], [8.273971, 8.274703, 0.008451], [8.270783, 10.319208, 2.057761], [10.318717, 8.27226, 2.057813], [10.416659, 10.419468, 0.028827], [8.247748, 8.248223, 4.122382], [8.240505, 10.305384, 6.196143], [10.30497, 8.24229, 6.196633], [10.306258, 10.307532, 4.139532], [8.247172, 8.24768, 8.270463], [8.266462, 10.317666, 10.337701], [10.318267, 8.269996, 10.338478], [10.307208, 10.308124, 8.256132]]}}, {"cell": "grain with one Be", "site": "interstitial, 6 neighbours at 2.24 Å and the next at 3.55", "energy_from_the_grain_eV": 0.206, "k_mesh": [3, 3, 3], "energy_eV": -1421751.4277220333, "stress_GPa": [[-0.972, -0.0, -0.0], [-0.0, -0.972, -0.0], [-0.0, -0.0, -0.972]], "total_site_moment_bohr_magnetons": 0.0, "start_made_by": "relaxation in the learned potential PET-OMat", "start_angstrom": {"symbols": ["Au", "Au", "Au", "Au", "Au", "Au", "Au", "Au", "Au", "Au", "Au", "Au", "Au", "Au", "Au", "Au", "Au", "Au", "Au", "Au", "Au", "Au", "Au", "Au", "Au", "Au", "Au", "Au", "Au", "Au", "Au", "Au", "Au", "Au", "Au", "Au", "Au", "Au", "Au", "Au", "Au", "Au", "Au", "Au", "Au", "Au", "Au", "Au", "Au", "Au", "Au", "Au", "Au", "Au", "Au", "Au", "Au", "Au", "Au", "Au", "Au", "Au", "Au", "Au", "Au", "Au", "Au", "Au", "Au", "Au", "Au", "Au", "Au", "Au", "Au", "Au", "Au", "Au", "Au", "Au", "Au", "Au", "Au", "Au", "Au", "Au", "Au", "Au", "Au", "Au", "Au", "Au", "Au", "Au", "Au", "Au", "Au", "Au", "Au", "Au", "Au", "Au", "Au", "Au", "Au", "Au", "Au", "Au", "Be"], "cell": [[12.3729, 0.0, 0.0], [0.0, 12.3729, 0.0], [0.0, 0.0, 12.3729]], "positions": [[0.002005, 0.003478, 0.006109], [-0.187761, 2.055522, 2.058154], [2.05405, -0.186289, 2.058154], [2.05405, 2.055522, -0.183657], [0.002005, 0.003478, 4.110199], [-0.044691, 2.055522, 6.224729], [2.05405, -0.043219, 6.224729], [2.05405, 2.055522, 4.299965], [-0.019921, -0.018449, 8.244604], [-0.044691, 2.055522, 10.264478], [2.05405, -0.043219, 10.264478], [2.05405, 2.055522, 8.244604], [0.002005, 4.107567, 0.006109], [-0.044691, 6.222098, 2.058154], [2.05405, 4.297333, 2.058154], [2.05405, 6.222098, -0.040587], [0.002005, 4.107567, 4.110199], [-0.018147, 6.178692, 6.181323], [2.05405, 4.154264, 6.224729], [2.05405, 6.222098, 4.156895], [-0.019921, 4.129494, 8.244604], [-0.018147, 6.178692, 10.307884], [2.05405, 4.154264, 10.264478], [2.05405, 6.204178, 8.244604], [-0.019921, 8.241972, -0.015818], [-0.044691, 10.261847, 2.058154], [2.05405, 8.241972, 2.058154], [2.05405, 10.261847, -0.040587], [-0.019921, 8.241972, 4.132125], [-0.018147, 10.305253, 6.181323], [2.05405, 8.241972, 6.20681], [2.05405, 10.261847, 4.156895], [-0.02484, 8.241972, 8.244604], [-0.018147, 10.305253, 10.307884], [2.05405, 8.241972, 10.282398], [2.05405, 10.279766, 8.244604], [4.106095, 0.003478, 0.006109], [4.295861, 2.055522, 2.058154], [6.220626, -0.043219, 2.058154], [6.220626, 2.055522, -0.040587], [4.106095, 0.003478, 4.110199], [4.152791, 2.055522, 6.224729], [6.177219, -0.016675, 6.181323], [6.220626, 2.055522, 4.156895], [4.128021, -0.018449, 8.244604], [4.152791, 2.055522, 10.264478], [6.177219, -0.016675, 10.307884], [6.202706, 2.055522, 8.244604], [4.106095, 4.107567, 0.006109], [4.152791, 6.222098, 2.058154], [6.220626, 4.154264, 2.058154], [6.177219, 6.178692, -0.014043], [4.106095, 4.107567, 4.110199], [4.126247, 6.178692, 6.181323], [6.177219, 4.12772, 6.181323], [6.177219, 6.178692, 4.130351], [4.128021, 4.129494, 8.244604], [4.126247, 6.178692, 10.307884], [6.177219, 4.12772, 10.307884], [6.182219, 6.183691, 8.244604], [4.128021, 8.241972, -0.015818], [4.152791, 10.261847, 2.058154], [6.202706, 8.241972, 2.058154], [6.177219, 10.305253, -0.014043], [4.128021, 8.241972, 4.132125], [4.126247, 10.305253, 6.181323], [6.182219, 8.241972, 6.186323], [6.177219, 10.305253, 4.130351], [4.13294, 8.241972, 8.244604], [4.126247, 10.305253, 10.307884], [6.182219, 8.241972, 10.302885], [6.182219, 10.300253, 8.244604], [8.2405, -0.018449, -0.015818], [8.2405, 2.055522, 2.058154], [10.260374, -0.043219, 2.058154], [10.260374, 2.055522, -0.040587], [8.2405, -0.018449, 4.132125], [8.2405, 2.055522, 6.20681], [10.30378, -0.016675, 6.181323], [10.260374, 2.055522, 4.156895], [8.2405, -0.023367, 8.244604], [8.2405, 2.055522, 10.282398], [10.30378, -0.016675, 10.307884], [10.278294, 2.055522, 8.244604], [8.2405, 4.129494, -0.015818], [8.2405, 6.204178, 2.058154], [10.260374, 4.154264, 2.058154], [10.30378, 6.178692, -0.014043], [8.2405, 4.129494, 4.132125], [8.2405, 6.183691, 6.186323], [10.30378, 4.12772, 6.181323], [10.30378, 6.178692, 4.130351], [8.2405, 4.134412, 8.244604], [8.2405, 6.183691, 10.302885], [10.30378, 4.12772, 10.307884], [10.298781, 6.183691, 8.244604], [8.2405, 8.241972, -0.020736], [8.2405, 10.279766, 2.058154], [10.278294, 8.241972, 2.058154], [10.30378, 10.305253, -0.014043], [8.2405, 8.241972, 4.137044], [8.2405, 10.300253, 6.186323], [10.298781, 8.241972, 6.186323], [10.30378, 10.305253, 4.130351], [8.2405, 8.241972, 8.244604], [8.2405, 10.300253, 10.302885], [10.298781, 8.241972, 10.302885], [10.298781, 10.300253, 8.244604], [2.05405, 2.055522, 2.058154]]}, "relaxed_by_dft_angstrom": {"symbols": ["Au", "Au", "Au", "Au", "Au", "Au", "Au", "Au", "Au", "Au", "Au", "Au", "Au", "Au", "Au", "Au", "Au", "Au", "Au", "Au", "Au", "Au", "Au", "Au", "Au", "Au", "Au", "Au", "Au", "Au", "Au", "Au", "Au", "Au", "Au", "Au", "Au", "Au", "Au", "Au", "Au", "Au", "Au", "Au", "Au", "Au", "Au", "Au", "Au", "Au", "Au", "Au", "Au", "Au", "Au", "Au", "Au", "Au", "Au", "Au", "Au", "Au", "Au", "Au", "Au", "Au", "Au", "Au", "Au", "Au", "Au", "Au", "Au", "Au", "Au", "Au", "Au", "Au", "Au", "Au", "Au", "Au", "Au", "Au", "Au", "Au", "Au", "Au", "Au", "Au", "Au", "Au", "Au", "Au", "Au", "Au", "Au", "Au", "Au", "Au", "Au", "Au", "Au", "Au", "Au", "Au", "Au", "Au", "Be"], "cell": [[12.3729, 0.0, 0.0], [0.0, 12.3729, 0.0], [0.0, 0.0, 12.3729]], "positions": [[0.002005, 0.003477, 0.006109], [-0.187761, 2.055522, 2.058154], [2.05405, -0.186289, 2.058154], [2.05405, 2.055522, -0.183657], [0.002005, 0.003477, 4.110199], [-0.044691, 2.055522, 6.22473], [2.05405, -0.043219, 6.22473], [2.05405, 2.055522, 4.299965], [-0.019921, -0.018449, 8.244604], [-0.044691, 2.055522, 10.264478], [2.05405, -0.043219, 10.264478], [2.05405, 2.055522, 8.244604], [0.002005, 4.107567, 0.006109], [-0.044691, 6.222098, 2.058154], [2.05405, 4.297333, 2.058154], [2.05405, 6.222098, -0.040587], [0.002005, 4.107567, 4.110199], [-0.018147, 6.178692, 6.181323], [2.05405, 4.154263, 6.22473], [2.05405, 6.222098, 4.156895], [-0.019921, 4.129494, 8.244604], [-0.018147, 6.178692, 10.307884], [2.05405, 4.154263, 10.264478], [2.05405, 6.204178, 8.244604], [-0.019921, 8.241972, -0.015817], [-0.044691, 10.261847, 2.058154], [2.05405, 8.241972, 2.058154], [2.05405, 10.261847, -0.040587], [-0.019921, 8.241972, 4.132125], [-0.018147, 10.305253, 6.181323], [2.05405, 8.241972, 6.20681], [2.05405, 10.261847, 4.156895], [-0.02484, 8.241972, 8.244604], [-0.018147, 10.305253, 10.307884], [2.05405, 8.241972, 10.282398], [2.05405, 10.279766, 8.244604], [4.106095, 0.003477, 0.006109], [4.295861, 2.055522, 2.058154], [6.220626, -0.043219, 2.058154], [6.220626, 2.055522, -0.040587], [4.106095, 0.003477, 4.110199], [4.152791, 2.055522, 6.22473], [6.177219, -0.016675, 6.181323], [6.220626, 2.055522, 4.156895], [4.128021, -0.018449, 8.244604], [4.152791, 2.055522, 10.264478], [6.177219, -0.016675, 10.307884], [6.202706, 2.055522, 8.244604], [4.106095, 4.107567, 0.006109], [4.152791, 6.222098, 2.058154], [6.220626, 4.154263, 2.058154], [6.177219, 6.178692, -0.014043], [4.106095, 4.107567, 4.110199], [4.126247, 6.178692, 6.181323], [6.177219, 4.127719, 6.181323], [6.177219, 6.178692, 4.130351], [4.128021, 4.129494, 8.244604], [4.126247, 6.178692, 10.307884], [6.177219, 4.127719, 10.307884], [6.182219, 6.183691, 8.244604], [4.128021, 8.241972, -0.015817], [4.152791, 10.261847, 2.058154], [6.202706, 8.241972, 2.058154], [6.177219, 10.305253, -0.014043], [4.128021, 8.241972, 4.132125], [4.126247, 10.305253, 6.181323], [6.182219, 8.241972, 6.186323], [6.177219, 10.305253, 4.130351], [4.13294, 8.241972, 8.244604], [4.126247, 10.305253, 10.307884], [6.182219, 8.241972, 10.302885], [6.182219, 10.300253, 8.244604], [8.2405, -0.018449, -0.015817], [8.2405, 2.055522, 2.058154], [10.260374, -0.043219, 2.058154], [10.260374, 2.055522, -0.040587], [8.2405, -0.018449, 4.132125], [8.2405, 2.055522, 6.20681], [10.30378, -0.016675, 6.181323], [10.260374, 2.055522, 4.156895], [8.2405, -0.023368, 8.244604], [8.2405, 2.055522, 10.282398], [10.30378, -0.016675, 10.307884], [10.278294, 2.055522, 8.244604], [8.2405, 4.129494, -0.015817], [8.2405, 6.204178, 2.058154], [10.260374, 4.154263, 2.058154], [10.30378, 6.178692, -0.014043], [8.2405, 4.129494, 4.132125], [8.2405, 6.183691, 6.186323], [10.30378, 4.127719, 6.181323], [10.30378, 6.178692, 4.130351], [8.2405, 4.134412, 8.244604], [8.2405, 6.183691, 10.302885], [10.30378, 4.127719, 10.307884], [10.298781, 6.183691, 8.244604], [8.2405, 8.241972, -0.020736], [8.2405, 10.279766, 2.058154], [10.278294, 8.241972, 2.058154], [10.30378, 10.305253, -0.014043], [8.2405, 8.241972, 4.137044], [8.2405, 10.300253, 6.186323], [10.298781, 8.241972, 6.186323], [10.30378, 10.305253, 4.130351], [8.2405, 8.241972, 8.244604], [8.2405, 10.300253, 10.302885], [10.298781, 8.241972, 10.302885], [10.298781, 10.300253, 8.244604], [2.05405, 2.055522, 2.058154]]}}, {"cell": "clean Σ9(221) tilt boundary", "k_mesh": [4, 4, 2], "energy_eV": -1263693.6479817806, "stress_GPa": [[1.8215, -0.0, -0.0], [-0.0, 0.8446, -0.0224], [-0.0, -0.0224, 0.1522]], "total_site_moment_bohr_magnetons": 0.0, "start_made_by": "relaxation in the learned potential PET-OMat", "start_angstrom": {"symbols": ["Au", "Au", "Au", "Au", "Au", "Au", "Au", "Au", "Au", "Au", "Au", "Au", "Au", "Au", "Au", "Au", "Au", "Au", "Au", "Au", "Au", "Au", "Au", "Au", "Au", "Au", "Au", "Au", "Au", "Au", "Au", "Au", "Au", "Au", "Au", "Au", "Au", "Au", "Au", "Au", "Au", "Au", "Au", "Au", "Au", "Au", "Au", "Au", "Au", "Au", "Au", "Au", "Au", "Au", "Au", "Au", "Au", "Au", "Au", "Au", "Au", "Au", "Au", "Au", "Au", "Au", "Au", "Au", "Au", "Au", "Au", "Au", "Au", "Au", "Au", "Au", "Au", "Au", "Au", "Au", "Au", "Au", "Au", "Au", "Au", "Au", "Au", "Au", "Au", "Au", "Au", "Au", "Au", "Au", "Au", "Au"], "cell": [[8.748961, -0.0, -0.0], [-0.0, 8.748961, -0.0], [-0.0, 0.874896, 22.723757]], "positions": [[0.733412, 8.960013, 17.651786], [2.191572, 2.654693, 18.190773], [0.733412, 5.008933, 18.8799], [2.191572, 7.443583, 19.701152], [0.733412, 1.157521, 20.371398], [2.191572, 3.588873, 20.951993], [0.733412, 5.997183, 21.730097], [2.191572, 8.419217, 22.417087], [0.733412, 1.274692, 0.333305], [2.191572, 3.696726, 1.020296], [0.733412, 6.105035, 1.798399], [2.191572, 8.536388, 2.378995], [0.733412, 2.250326, 3.049241], [2.191572, 4.684976, 3.870492], [0.733412, 7.039216, 4.559619], [2.191572, 0.733896, 5.098607], [2.191572, 6.579051, 16.989356], [0.733412, 2.227644, 15.759791], [2.191572, 4.598527, 15.063931], [0.733412, 7.06246, 14.569688], [2.191572, 0.665099, 13.858661], [0.733412, 3.07793, 13.030464], [2.191572, 5.591557, 12.386317], [0.733412, 8.031318, 11.790418], [2.191572, 1.662591, 10.959975], [0.733412, 4.102352, 10.364076], [2.191572, 6.615979, 9.719929], [0.733412, 9.02881, 8.891731], [2.191572, 2.631449, 8.180705], [0.733412, 5.095382, 7.686462], [2.191572, 7.466265, 6.990602], [0.733412, 3.114858, 5.761037], [3.649732, 8.960013, 17.651786], [5.107893, 2.654693, 18.190773], [3.649732, 5.008933, 18.8799], [5.107893, 7.443583, 19.701152], [3.649732, 1.157521, 20.371398], [5.107893, 3.588873, 20.951993], [3.649732, 5.997183, 21.730097], [5.107893, 8.419217, 22.417087], [3.649732, 1.274692, 0.333305], [5.107893, 3.696726, 1.020296], [3.649732, 6.105035, 1.798399], [5.107893, 8.536388, 2.378995], [3.649732, 2.250326, 3.049241], [5.107893, 4.684976, 3.870492], [3.649732, 7.039216, 4.559619], [5.107893, 0.733896, 5.098607], [5.107893, 6.579051, 16.989356], [3.649732, 2.227644, 15.759791], [5.107893, 4.598527, 15.063931], [3.649732, 7.06246, 14.569688], [5.107893, 0.665099, 13.858661], [3.649732, 3.07793, 13.030464], [5.107893, 5.591557, 12.386317], [3.649732, 8.031318, 11.790418], [5.107893, 1.662591, 10.959975], [3.649732, 4.102352, 10.364076], [5.107893, 6.615979, 9.719929], [3.649732, 9.02881, 8.891731], [5.107893, 2.631449, 8.180705], [3.649732, 5.095382, 7.686462], [5.107893, 7.466265, 6.990602], [3.649732, 3.114858, 5.761037], [6.566053, 8.960013, 17.651786], [8.024213, 2.654693, 18.190773], [6.566053, 5.008933, 18.8799], [8.024213, 7.443583, 19.701152], [6.566053, 1.157521, 20.371398], [8.024213, 3.588873, 20.951993], [6.566053, 5.997183, 21.730097], [8.024213, 8.419217, 22.417087], [6.566053, 1.274692, 0.333305], [8.024213, 3.696726, 1.020296], [6.566053, 6.105035, 1.798399], [8.024213, 8.536388, 2.378995], [6.566053, 2.250326, 3.049241], [8.024213, 4.684976, 3.870492], [6.566053, 7.039216, 4.559619], [8.024213, 0.733896, 5.098607], [8.024213, 6.579051, 16.989356], [6.566053, 2.227644, 15.759791], [8.024213, 4.598527, 15.063931], [6.566053, 7.06246, 14.569688], [8.024213, 0.665099, 13.858661], [6.566053, 3.07793, 13.030464], [8.024213, 5.591557, 12.386317], [6.566053, 8.031318, 11.790418], [8.024213, 1.662591, 10.959975], [6.566053, 4.102352, 10.364076], [8.024213, 6.615979, 9.719929], [6.566053, 9.02881, 8.891731], [8.024213, 2.631449, 8.180705], [6.566053, 5.095382, 7.686462], [8.024213, 7.466265, 6.990602], [6.566053, 3.114858, 5.761037]]}, "relaxed_by_dft_angstrom": {"symbols": ["Au", "Au", "Au", "Au", "Au", "Au", "Au", "Au", "Au", "Au", "Au", "Au", "Au", "Au", "Au", "Au", "Au", "Au", "Au", "Au", "Au", "Au", "Au", "Au", "Au", "Au", "Au", "Au", "Au", "Au", "Au", "Au", "Au", "Au", "Au", "Au", "Au", "Au", "Au", "Au", "Au", "Au", "Au", "Au", "Au", "Au", "Au", "Au", "Au", "Au", "Au", "Au", "Au", "Au", "Au", "Au", "Au", "Au", "Au", "Au", "Au", "Au", "Au", "Au", "Au", "Au", "Au", "Au", "Au", "Au", "Au", "Au", "Au", "Au", "Au", "Au", "Au", "Au", "Au", "Au", "Au", "Au", "Au", "Au", "Au", "Au", "Au", "Au", "Au", "Au", "Au", "Au", "Au", "Au", "Au", "Au"], "cell": [[8.748961, 0.0, 0.0], [0.0, 8.748961, 0.0], [0.0, 0.874896, 22.723757]], "positions": [[0.733412, 8.955521, 17.629233], [2.191572, 2.656861, 18.177018], [0.733412, 5.007063, 18.882518], [2.191572, 7.455437, 19.694462], [0.733412, 1.166417, 20.348328], [2.191572, 3.591299, 20.96301], [0.733412, 6.002419, 21.722182], [2.191572, 8.431066, 22.413244], [0.733412, 1.262843, 0.337149], [2.191572, 3.69149, 1.02821], [0.733412, 6.10261, 1.787383], [2.191572, 8.527492, 2.402065], [0.733412, 2.238472, 3.055931], [2.191572, 4.686846, 3.867875], [0.733412, 7.037048, 4.573375], [2.191572, 0.738388, 5.12116], [2.191572, 6.568374, 16.993431], [0.733412, 2.22723, 15.748321], [2.191572, 4.59751, 15.075037], [0.733412, 7.068918, 14.577137], [2.191572, 0.666951, 13.856788], [0.733412, 3.088457, 13.025806], [2.191572, 5.590352, 12.39871], [0.733412, 8.030089, 11.785881], [2.191572, 1.66382, 10.964511], [0.733412, 4.103557, 10.351683], [2.191572, 6.605452, 9.724587], [0.733412, 9.026958, 8.893605], [2.191572, 2.624991, 8.173255], [0.733412, 5.096399, 7.675355], [2.191572, 7.466679, 7.002071], [0.733412, 3.125535, 5.756962], [3.649732, 8.955521, 17.629233], [5.107893, 2.656861, 18.177018], [3.649732, 5.007063, 18.882518], [5.107893, 7.455437, 19.694462], [3.649732, 1.166417, 20.348328], [5.107893, 3.591299, 20.96301], [3.649732, 6.002419, 21.722182], [5.107893, 8.431066, 22.413244], [3.649732, 1.262843, 0.337149], [5.107893, 3.69149, 1.02821], [3.649732, 6.10261, 1.787383], [5.107893, 8.527492, 2.402065], [3.649732, 2.238472, 3.055931], [5.107893, 4.686846, 3.867875], [3.649732, 7.037048, 4.573375], [5.107893, 0.738388, 5.12116], [5.107893, 6.568374, 16.993431], [3.649732, 2.22723, 15.748321], [5.107893, 4.59751, 15.075037], [3.649732, 7.068918, 14.577137], [5.107893, 0.666951, 13.856788], [3.649732, 3.088457, 13.025806], [5.107893, 5.590352, 12.39871], [3.649732, 8.030089, 11.785881], [5.107893, 1.66382, 10.964511], [3.649732, 4.103557, 10.351683], [5.107893, 6.605452, 9.724587], [3.649732, 9.026958, 8.893605], [5.107893, 2.624991, 8.173255], [3.649732, 5.096399, 7.675355], [5.107893, 7.466679, 7.002071], [3.649732, 3.125535, 5.756962], [6.566053, 8.955521, 17.629233], [8.024213, 2.656861, 18.177018], [6.566053, 5.007063, 18.882518], [8.024213, 7.455437, 19.694462], [6.566053, 1.166417, 20.348328], [8.024213, 3.591299, 20.96301], [6.566053, 6.002419, 21.722182], [8.024213, 8.431066, 22.413244], [6.566053, 1.262843, 0.337149], [8.024213, 3.69149, 1.02821], [6.566053, 6.10261, 1.787383], [8.024213, 8.527492, 2.402065], [6.566053, 2.238472, 3.055931], [8.024213, 4.686846, 3.867875], [6.566053, 7.037048, 4.573375], [8.024213, 0.738388, 5.12116], [8.024213, 6.568374, 16.993431], [6.566053, 2.22723, 15.748321], [8.024213, 4.59751, 15.075037], [6.566053, 7.068918, 14.577137], [8.024213, 0.666951, 13.856788], [6.566053, 3.088457, 13.025806], [8.024213, 5.590352, 12.39871], [6.566053, 8.030089, 11.785881], [8.024213, 1.66382, 10.964511], [6.566053, 4.103557, 10.351683], [8.024213, 6.605452, 9.724587], [6.566053, 9.026958, 8.893605], [8.024213, 2.624991, 8.173255], [6.566053, 5.096399, 7.675355], [8.024213, 7.466679, 7.002071], [6.566053, 3.125535, 5.756962]]}}, {"cell": "Σ9(221) tilt boundary with one Be", "site": "interstitial, with like sites only 2.91 Å apart, 8 neighbours at 2.30–2.63 Å and the next at 3.56", "energy_from_the_grain_eV": -0.706, "k_mesh": [4, 4, 2], "energy_eV": -1263787.365781868, "stress_GPa": [[1.5459, -0.0, -0.0], [-0.0, 0.4552, -0.0646], [-0.0, -0.0646, -0.5571]], "total_site_moment_bohr_magnetons": 0.0, "start_made_by": "relaxation in the learned potential PET-OMat", "start_angstrom": {"symbols": ["Au", "Au", "Au", "Au", "Au", "Au", "Au", "Au", "Au", "Au", "Au", "Au", "Au", "Au", "Au", "Au", "Au", "Au", "Au", "Au", "Au", "Au", "Au", "Au", "Au", "Au", "Au", "Au", "Au", "Au", "Au", "Au", "Au", "Au", "Au", "Au", "Au", "Au", "Au", "Au", "Au", "Au", "Au", "Au", "Au", "Au", "Au", "Au", "Au", "Au", "Au", "Au", "Au", "Au", "Au", "Au", "Au", "Au", "Au", "Au", "Au", "Au", "Au", "Au", "Au", "Au", "Au", "Au", "Au", "Au", "Au", "Au", "Au", "Au", "Au", "Au", "Au", "Au", "Au", "Au", "Au", "Au", "Au", "Au", "Au", "Au", "Au", "Au", "Au", "Au", "Au", "Au", "Au", "Au", "Au", "Au", "Be"], "cell": [[8.748961, 0.0, 0.0], [0.0, 8.748961, 0.0], [0.0, 0.874896, 22.723757]], "positions": [[0.733886, 8.957655, 17.658415], [2.191141, 2.670039, 18.162833], [0.733886, 5.002006, 18.91106], [2.189332, 7.448448, 19.72642], [0.733886, 1.168172, 20.35833], [2.192036, 3.584165, 20.972802], [0.733886, 5.992721, 21.744805], [2.191479, 8.429009, 22.431478], [0.733886, 1.257697, 0.348235], [2.191216, 3.683655, 1.044699], [0.733886, 6.098455, 1.796014], [2.192048, 8.526281, 2.415279], [0.733886, 2.235522, 3.066991], [2.190828, 4.688252, 3.876945], [0.733886, 7.041319, 4.571042], [2.192184, 0.740929, 5.132199], [2.170463, 6.550529, 17.015391], [0.733886, 2.209075, 15.745956], [2.211344, 4.578117, 15.111522], [0.733886, 7.047475, 14.582107], [2.170537, 0.67718, 13.804616], [0.733886, 3.112998, 13.036481], [2.199405, 5.616132, 12.435907], [0.733886, 8.029268, 11.764968], [2.193732, 1.68457, 10.956828], [0.733886, 4.12268, 10.375232], [2.185542, 6.598194, 9.718831], [0.733886, 9.030244, 8.890612], [2.19104, 2.628558, 8.178716], [0.733886, 5.089267, 7.682195], [2.187161, 7.459042, 6.999076], [0.733886, 3.127193, 5.762532], [3.62093, 8.945585, 17.6817], [5.108367, 2.675172, 18.171182], [3.648938, 5.000021, 18.899683], [5.108367, 7.447274, 19.747468], [3.648534, 1.172205, 20.373209], [5.108367, 3.585364, 20.976039], [3.647058, 5.990562, 21.746007], [5.108367, 8.429592, 22.439197], [3.649779, 1.261963, 0.356304], [5.108367, 3.685883, 1.044347], [3.648998, 6.098358, 1.79854], [5.108367, 8.525533, 2.417359], [3.649934, 2.23704, 3.069375], [5.108367, 4.688361, 3.875914], [3.649729, 7.039262, 4.575475], [5.108367, 0.741237, 5.130791], [5.108367, 6.553011, 17.036508], [3.653838, 2.159504, 15.71988], [5.108367, 4.588973, 15.100355], [3.644911, 7.128652, 14.616737], [5.108367, 0.732195, 13.670433], [3.639925, 3.149424, 13.016504], [5.108367, 5.634563, 12.423989], [3.634574, 8.03034, 11.729628], [5.108367, 1.694827, 10.929786], [3.647974, 4.133912, 10.353447], [5.108367, 6.603567, 9.712656], [3.647424, 9.031532, 8.869907], [5.108367, 2.631313, 8.172588], [3.649723, 5.096473, 7.671465], [5.108367, 7.460502, 6.997207], [3.649289, 3.128324, 5.760418], [6.595803, 8.945585, 17.6817], [8.025592, 2.670039, 18.162833], [6.567795, 5.000021, 18.899683], [8.027401, 7.448448, 19.72642], [6.568199, 1.172205, 20.373209], [8.024697, 3.584165, 20.972802], [6.569675, 5.990562, 21.746007], [8.025254, 8.429009, 22.431478], [6.566954, 1.261963, 0.356304], [8.025517, 3.683655, 1.044699], [6.567735, 6.098358, 1.79854], [8.024685, 8.526281, 2.415279], [6.566799, 2.23704, 3.069375], [8.025905, 4.688252, 3.876945], [6.567004, 7.039262, 4.575475], [8.024549, 0.740929, 5.132199], [8.04627, 6.550529, 17.015391], [6.562895, 2.159504, 15.71988], [8.005389, 4.578117, 15.111522], [6.571822, 7.128652, 14.616737], [8.046196, 0.67718, 13.804616], [6.576809, 3.149424, 13.016504], [8.017328, 5.616132, 12.435907], [6.582159, 8.03034, 11.729628], [8.023001, 1.68457, 10.956828], [6.568759, 4.133912, 10.353447], [8.031191, 6.598194, 9.718831], [6.569309, 9.031532, 8.869907], [8.025693, 2.628558, 8.178716], [6.56701, 5.096473, 7.671465], [8.029573, 7.459042, 6.999076], [6.567444, 3.128324, 5.760418], [5.108367, 8.74663, 15.860158]]}, "relaxed_by_dft_angstrom": {"symbols": ["Au", "Au", "Au", "Au", "Au", "Au", "Au", "Au", "Au", "Au", "Au", "Au", "Au", "Au", "Au", "Au", "Au", "Au", "Au", "Au", "Au", "Au", "Au", "Au", "Au", "Au", "Au", "Au", "Au", "Au", "Au", "Au", "Au", "Au", "Au", "Au", "Au", "Au", "Au", "Au", "Au", "Au", "Au", "Au", "Au", "Au", "Au", "Au", "Au", "Au", "Au", "Au", "Au", "Au", "Au", "Au", "Au", "Au", "Au", "Au", "Au", "Au", "Au", "Au", "Au", "Au", "Au", "Au", "Au", "Au", "Au", "Au", "Au", "Au", "Au", "Au", "Au", "Au", "Au", "Au", "Au", "Au", "Au", "Au", "Au", "Au", "Au", "Au", "Au", "Au", "Au", "Au", "Au", "Au", "Au", "Au", "Be"], "cell": [[8.748961, 0.0, 0.0], [0.0, 8.748961, 0.0], [0.0, 0.874896, 22.723757]], "positions": [[0.733886, 8.966104, 17.663017], [2.189351, 2.675682, 18.180638], [0.733886, 5.012356, 18.914648], [2.188368, 7.447843, 19.728554], [0.733886, 1.161635, 20.371774], [2.191615, 3.584153, 20.976457], [0.733886, 5.989438, 21.749369], [2.19063, 8.423224, 22.438475], [0.733886, 1.261779, 0.349462], [2.19163, 3.687751, 1.047395], [0.733886, 6.098535, 1.80125], [2.191496, 8.528839, 2.411834], [0.733886, 2.237417, 3.063726], [2.189619, 4.687654, 3.881868], [0.733886, 7.040287, 4.569457], [2.192984, 0.73698, 5.125497], [2.174302, 6.561738, 17.006933], [0.733886, 2.225871, 15.754839], [2.210466, 4.588812, 15.092411], [0.733886, 7.056506, 14.572833], [2.172266, 0.679982, 13.812491], [0.733886, 3.107778, 13.032879], [2.19667, 5.609514, 12.413775], [0.733886, 8.029389, 11.761721], [2.193666, 1.680102, 10.952409], [0.733886, 4.114904, 10.363635], [2.186079, 6.596796, 9.710038], [0.733886, 9.029776, 8.892615], [2.190368, 2.627633, 8.172234], [0.733886, 5.089353, 7.67133], [2.186889, 7.464494, 6.99758], [0.733886, 3.115231, 5.76034], [3.622262, 8.957673, 17.707303], [5.108367, 2.687531, 18.189367], [3.648316, 5.009539, 18.906278], [5.108367, 7.448315, 19.748703], [3.647474, 1.168062, 20.397242], [5.108367, 3.585671, 20.983473], [3.646497, 5.989774, 21.749162], [5.108367, 8.422727, 22.449339], [3.649839, 1.267453, 0.363595], [5.108367, 3.692698, 1.046442], [3.64839, 6.099144, 1.805633], [5.108367, 8.528293, 2.414358], [3.650248, 2.240962, 3.06897], [5.108367, 4.68753, 3.880323], [3.649584, 7.037578, 4.575275], [5.108367, 0.738922, 5.124248], [5.108367, 6.550656, 17.028211], [3.649928, 2.174851, 15.73902], [5.108367, 4.587643, 15.084361], [3.644538, 7.113233, 14.594246], [5.108367, 0.731333, 13.680214], [3.638877, 3.13504, 13.015848], [5.108367, 5.615254, 12.400629], [3.637046, 8.025665, 11.73147], [5.108367, 1.687346, 10.927821], [3.647541, 4.12088, 10.341668], [5.108367, 6.600353, 9.703486], [3.649217, 9.031391, 8.870633], [5.108367, 2.629708, 8.16395], [3.64895, 5.097292, 7.663471], [5.108367, 7.464402, 6.993778], [3.648461, 3.12187, 5.758232], [6.594472, 8.957673, 17.707303], [8.027383, 2.675682, 18.180638], [6.568417, 5.009539, 18.906278], [8.028365, 7.447843, 19.728554], [6.56926, 1.168062, 20.397242], [8.025118, 3.584153, 20.976457], [6.570236, 5.989774, 21.749162], [8.026103, 8.423224, 22.438475], [6.566894, 1.267453, 0.363595], [8.025103, 3.687751, 1.047395], [6.568343, 6.099144, 1.805633], [8.025237, 8.528839, 2.411834], [6.566485, 2.240962, 3.06897], [8.027114, 4.687654, 3.881868], [6.567149, 7.037578, 4.575275], [8.023749, 0.73698, 5.125497], [8.042431, 6.561738, 17.006933], [6.566805, 2.174851, 15.73902], [8.006267, 4.588812, 15.092411], [6.572195, 7.113233, 14.594246], [8.044468, 0.679982, 13.812491], [6.577857, 3.13504, 13.015848], [8.020063, 5.609514, 12.413775], [6.579688, 8.025665, 11.73147], [8.023067, 1.680102, 10.952409], [6.569192, 4.12088, 10.341668], [8.030654, 6.596796, 9.710038], [6.567517, 9.031391, 8.870633], [8.026365, 2.627633, 8.172234], [6.567783, 5.097292, 7.663471], [8.029844, 7.464494, 6.99758], [6.568272, 3.12187, 5.758232], [5.108367, 8.74031, 15.859721]]}}, {"cell": "Σ9(221) tilt boundary with one Be", "site": "in place of one Au, 0.5 Å from site 1, with like sites only 2.92 Å apart, 10 neighbours at 2.30–3.14 Å and the next at 3.94", "energy_from_the_grain_eV": -0.3, "k_mesh": [4, 4, 2], "energy_eV": -1250623.4374000444, "stress_GPa": [[2.5281, 0.0082, -0.0022], [0.0082, 1.5363, 0.0616], [-0.0022, 0.0616, 1.1366]], "total_site_moment_bohr_magnetons": 0.0, "start_made_by": "relaxation in the learned potential PET-OMat", "start_angstrom": {"symbols": ["Au", "Au", "Au", "Au", "Au", "Au", "Au", "Au", "Au", "Au", "Au", "Au", "Au", "Au", "Au", "Au", "Be", "Au", "Au", "Au", "Au", "Au", "Au", "Au", "Au", "Au", "Au", "Au", "Au", "Au", "Au", "Au", "Au", "Au", "Au", "Au", "Au", "Au", "Au", "Au", "Au", "Au", "Au", "Au", "Au", "Au", "Au", "Au", "Au", "Au", "Au", "Au", "Au", "Au", "Au", "Au", "Au", "Au", "Au", "Au", "Au", "Au", "Au", "Au", "Au", "Au", "Au", "Au", "Au", "Au", "Au", "Au", "Au", "Au", "Au", "Au", "Au", "Au", "Au", "Au", "Au", "Au", "Au", "Au", "Au", "Au", "Au", "Au", "Au", "Au", "Au", "Au", "Au", "Au", "Au", "Au"], "cell": [[8.748961, 0.0, 0.0], [0.0, 8.748961, 0.0], [0.0, 0.874896, 22.723757]], "positions": [[0.749897, 8.847316, 17.420053], [2.191483, 2.519511, 18.160461], [0.769403, 4.936938, 18.767954], [2.191757, 7.348428, 19.442238], [0.748288, 1.094113, 20.262019], [2.194285, 3.537313, 20.921811], [0.756131, 5.974268, 21.631841], [2.194948, 8.38858, 22.330308], [0.74296, 1.226844, 0.302077], [2.195391, 3.674766, 0.981294], [0.743836, 6.090621, 1.745783], [2.19588, 8.518579, 2.373988], [0.741538, 2.239218, 3.042726], [2.194093, 4.688098, 3.843586], [0.738086, 7.042855, 4.559022], [2.193633, 0.747969, 5.11244], [2.164463, 6.973599, 16.979082], [0.732129, 2.314067, 15.719121], [2.191265, 4.858956, 16.113136], [0.79357, 7.149731, 14.820978], [2.18881, 0.734184, 13.852775], [0.7541, 3.163179, 13.04723], [2.195139, 5.63407, 12.648509], [0.74736, 8.031593, 11.848714], [2.192519, 1.685932, 10.991833], [0.752092, 4.158511, 10.404505], [2.194976, 6.624902, 9.781242], [0.740016, 9.035135, 8.912934], [2.193751, 2.64346, 8.205828], [0.738471, 5.105621, 7.710976], [2.194019, 7.472806, 7.005014], [0.738542, 3.14362, 5.765308], [3.620442, 8.831157, 17.40879], [5.102487, 2.579942, 18.173865], [3.618369, 4.936327, 18.768825], [5.10846, 7.439471, 19.678465], [3.634945, 1.08965, 20.256203], [5.089193, 3.552512, 20.94816], [3.632955, 5.973454, 21.631606], [5.099235, 8.412912, 22.383323], [3.6475, 1.225748, 0.299833], [5.098176, 3.675208, 0.998436], [3.647434, 6.09018, 1.745154], [5.108572, 8.516605, 2.386149], [3.65046, 2.238569, 3.042242], [5.107428, 4.68698, 3.848988], [3.649976, 7.04248, 4.558842], [5.108712, 0.747018, 5.110154], [5.145908, 6.487284, 17.045429], [3.645834, 2.308646, 15.720388], [5.049133, 4.635086, 15.047602], [3.577942, 7.156887, 14.839826], [5.096831, 0.687648, 13.871845], [3.62752, 3.160442, 13.046109], [5.09293, 5.640989, 12.434074], [3.638596, 8.030903, 11.850567], [5.106634, 1.679659, 10.974088], [3.635017, 4.158212, 10.403841], [5.1094, 6.632646, 9.747591], [3.64705, 9.035858, 8.912599], [5.106646, 2.636647, 8.188223], [3.649858, 5.10571, 7.710719], [5.103751, 7.470163, 6.999939], [3.64757, 3.143527, 5.765243], [6.561208, 8.929745, 17.571651], [8.024657, 2.583241, 18.173529], [6.568172, 4.951734, 18.930696], [8.025257, 7.441346, 19.680789], [6.566769, 1.145129, 20.32347], [8.047506, 3.554368, 20.948211], [6.568804, 5.97944, 21.718182], [8.038871, 8.413229, 22.385209], [6.570018, 1.242342, 0.325021], [8.041358, 3.676067, 0.999052], [6.56998, 6.090984, 1.764279], [8.031599, 8.516804, 2.387548], [6.570268, 2.24062, 3.043613], [8.029458, 4.687181, 3.849638], [6.5684, 7.037867, 4.566496], [8.027247, 0.747248, 5.110787], [7.99959, 6.493837, 17.045594], [6.562563, 2.273832, 15.737614], [8.066648, 4.634808, 15.049997], [6.561827, 7.087909, 14.603972], [8.030814, 0.690616, 13.870079], [6.565337, 3.123113, 13.029007], [8.043466, 5.6423, 12.435895], [6.567246, 8.056603, 11.815098], [8.027934, 1.680349, 10.973519], [6.568827, 4.129451, 10.371135], [8.028344, 6.632362, 9.747798], [6.567987, 9.036039, 8.886728], [8.029844, 2.636405, 8.187766], [6.568933, 5.105595, 7.692552], [8.032514, 7.470426, 7.000233], [6.567365, 3.13739, 5.76057]]}, "relaxed_by_dft_angstrom": {"symbols": ["Au", "Au", "Au", "Au", "Au", "Au", "Au", "Au", "Au", "Au", "Au", "Au", "Au", "Au", "Au", "Au", "Be", "Au", "Au", "Au", "Au", "Au", "Au", "Au", "Au", "Au", "Au", "Au", "Au", "Au", "Au", "Au", "Au", "Au", "Au", "Au", "Au", "Au", "Au", "Au", "Au", "Au", "Au", "Au", "Au", "Au", "Au", "Au", "Au", "Au", "Au", "Au", "Au", "Au", "Au", "Au", "Au", "Au", "Au", "Au", "Au", "Au", "Au", "Au", "Au", "Au", "Au", "Au", "Au", "Au", "Au", "Au", "Au", "Au", "Au", "Au", "Au", "Au", "Au", "Au", "Au", "Au", "Au", "Au", "Au", "Au", "Au", "Au", "Au", "Au", "Au", "Au", "Au", "Au", "Au", "Au"], "cell": [[8.748961, 0.0, 0.0], [0.0, 8.748961, 0.0], [0.0, 0.874896, 22.723757]], "positions": [[0.747304, 8.864639, 17.465603], [2.193074, 2.534614, 18.182033], [0.766385, 4.947164, 18.768042], [2.192389, 7.340178, 19.454833], [0.746061, 1.092843, 20.297795], [2.194304, 3.544303, 20.922948], [0.753638, 5.971172, 21.642301], [2.194171, 8.380826, 22.341928], [0.739745, 1.230901, 0.3088], [2.194814, 3.675943, 0.984532], [0.741762, 6.090202, 1.755017], [2.194974, 8.519657, 2.37274], [0.740482, 2.23871, 3.038358], [2.19452, 4.686931, 3.847895], [0.737491, 7.038106, 4.561128], [2.194296, 0.738685, 5.107206], [2.155845, 7.017993, 16.916515], [0.737695, 2.311346, 15.729388], [2.19307, 4.86199, 16.107929], [0.792134, 7.143261, 14.786532], [2.189567, 0.737921, 13.843838], [0.757175, 3.162152, 13.050501], [2.194965, 5.638862, 12.621444], [0.742831, 8.037262, 11.838155], [2.192791, 1.688815, 10.98392], [0.749622, 4.1497, 10.396248], [2.193489, 6.619662, 9.774165], [0.738597, 9.035988, 8.913556], [2.193795, 2.638398, 8.194232], [0.736557, 5.101506, 7.702146], [2.193992, 7.471279, 7.007828], [0.73975, 3.133408, 5.758881], [3.623001, 8.842449, 17.448693], [5.101036, 2.570817, 18.194118], [3.625735, 4.947788, 18.76737], [5.10723, 7.428008, 19.679368], [3.635566, 1.088765, 20.290656], [5.093416, 3.55287, 20.948088], [3.634641, 5.970914, 21.642574], [5.101413, 8.397396, 22.391348], [3.649214, 1.230222, 0.306767], [5.100485, 3.679516, 1.000401], [3.647911, 6.090369, 1.754982], [5.109943, 8.519121, 2.384352], [3.648977, 2.238579, 3.037894], [5.109424, 4.684166, 3.851663], [3.651214, 7.038148, 4.561047], [5.109674, 0.742938, 5.102173], [5.152786, 6.507746, 17.031138], [3.642667, 2.306112, 15.73076], [5.045178, 4.636068, 15.044203], [3.58, 7.151055, 14.813545], [5.100075, 0.691729, 13.874426], [3.624909, 3.159291, 13.049993], [5.090262, 5.636358, 12.421237], [3.641222, 8.036401, 11.840308], [5.106808, 1.68521, 10.976956], [3.636911, 4.149607, 10.395886], [5.10792, 6.631259, 9.739907], [3.64878, 9.036291, 8.913141], [5.10835, 2.636739, 8.184987], [3.651521, 5.101561, 7.70173], [5.103776, 7.476582, 7.000218], [3.648813, 3.133246, 5.758824], [6.562201, 8.938615, 17.583803], [8.027145, 2.575924, 18.19378], [6.570294, 4.941815, 18.903557], [8.02528, 7.429026, 19.68193], [6.565786, 1.127254, 20.34485], [8.042534, 3.554254, 20.948431], [6.567969, 5.966053, 21.710916], [8.034541, 8.396964, 22.392761], [6.56933, 1.243235, 0.325928], [8.037884, 3.680027, 1.000523], [6.568972, 6.0928, 1.772466], [8.028674, 8.518699, 2.385146], [6.569204, 2.245515, 3.042187], [8.028494, 4.68422, 3.851806], [6.568711, 7.034292, 4.570426], [8.027788, 0.743042, 5.102483], [8.003991, 6.515773, 17.030185], [6.563327, 2.286794, 15.753335], [8.073072, 4.635728, 15.045845], [6.563042, 7.085852, 14.582074], [8.028027, 0.695187, 13.873148], [6.565085, 3.123204, 13.033028], [8.043573, 5.636485, 12.421265], [6.566015, 8.056868, 11.808676], [8.027364, 1.685226, 10.97666], [6.568083, 4.127596, 10.369486], [8.02726, 6.631198, 9.739765], [6.567978, 9.037896, 8.895243], [8.028506, 2.63638, 8.184585], [6.568444, 5.10681, 7.687235], [8.033261, 7.476518, 7.000191], [6.568631, 3.1307, 5.760729]]}}, {"cell": "Σ9(221) tilt boundary with one Be", "site": "in place of one Au, 0.5 Å from site 1, with like sites only 2.92 Å apart, 7 neighbours at 2.32–2.62 Å and the next at 3.01", "energy_from_the_grain_eV": -0.286, "k_mesh": [4, 4, 2], "energy_eV": -1250623.429919366, "stress_GPa": [[2.4755, 0.0432, 0.0158], [0.0432, 1.4446, -0.1151], [0.0158, -0.1151, 1.0469]], "total_site_moment_bohr_magnetons": 0.0, "start_made_by": "relaxation in the learned potential PET-OMat", "start_angstrom": {"symbols": ["Au", "Au", "Au", "Au", "Au", "Au", "Au", "Au", "Au", "Au", "Au", "Au", "Au", "Au", "Au", "Au", "Au", "Au", "Au", "Au", "Au", "Au", "Au", "Au", "Au", "Au", "Au", "Au", "Au", "Au", "Be", "Au", "Au", "Au", "Au", "Au", "Au", "Au", "Au", "Au", "Au", "Au", "Au", "Au", "Au", "Au", "Au", "Au", "Au", "Au", "Au", "Au", "Au", "Au", "Au", "Au", "Au", "Au", "Au", "Au", "Au", "Au", "Au", "Au", "Au", "Au", "Au", "Au", "Au", "Au", "Au", "Au", "Au", "Au", "Au", "Au", "Au", "Au", "Au", "Au", "Au", "Au", "Au", "Au", "Au", "Au", "Au", "Au", "Au", "Au", "Au", "Au", "Au", "Au", "Au", "Au"], "cell": [[8.748961, 0.0, 0.0], [0.0, 8.748961, 0.0], [0.0, 0.874896, 22.723757]], "positions": [[0.719315, 8.994783, 17.644357], [2.176396, 2.687322, 18.180779], [0.722645, 5.038369, 18.876182], [2.181353, 7.471167, 19.702735], [0.728765, 1.173851, 20.381439], [2.184007, 3.602091, 20.979241], [0.733972, 6.01259, 21.74181], [2.183589, 8.424345, 22.485164], [0.748107, 1.231902, 0.378141], [2.194877, 3.679131, 1.047443], [0.75064, 6.10694, 1.871161], [2.16833, 8.481249, 2.63618], [0.771977, 2.190364, 3.067358], [2.229092, 4.618727, 3.872488], [0.868372, 6.900873, 4.963223], [2.209455, 0.455362, 6.187943], [2.175832, 6.610021, 16.966971], [0.724569, 2.247877, 15.728487], [2.17668, 4.630473, 15.041872], [0.720682, 7.093308, 14.530806], [2.177334, 0.694662, 13.806956], [0.728322, 3.13695, 12.981964], [2.178126, 5.629705, 12.311578], [0.737209, 8.05517, 11.701709], [2.168673, 1.707798, 10.926844], [0.742153, 4.184129, 10.232195], [2.189043, 6.685399, 9.504305], [0.729751, 9.066441, 8.775606], [2.182007, 2.725686, 8.160531], [0.805339, 5.280453, 7.431243], [2.440791, 7.048934, 6.988506], [0.761564, 3.061752, 5.737612], [3.631937, 8.993978, 17.648131], [5.092293, 2.692264, 18.168161], [3.632471, 5.039719, 18.878049], [5.094927, 7.475599, 19.698123], [3.635652, 1.17465, 20.381464], [5.096479, 3.607135, 20.961233], [3.640497, 6.012991, 21.74374], [5.103733, 8.423298, 22.435252], [3.633508, 1.231965, 0.372793], [5.111556, 3.682294, 1.029762], [3.645334, 6.09681, 1.842242], [5.095739, 8.491788, 2.423045], [3.649393, 2.157244, 3.065104], [5.127375, 4.649679, 3.879087], [3.634023, 7.010498, 4.68887], [5.152212, 0.694246, 5.098641], [5.086862, 6.613739, 16.975136], [3.629516, 2.245242, 15.73406], [5.093613, 4.625364, 15.068694], [3.631562, 7.089542, 14.529986], [5.085916, 0.692976, 13.826262], [3.63341, 3.127758, 13.004104], [5.092046, 5.604808, 12.379431], [3.622492, 8.048184, 11.70731], [5.078745, 1.692569, 10.962262], [3.63903, 4.14249, 10.294914], [5.10477, 6.593918, 9.714131], [3.595384, 9.074252, 8.823615], [5.122737, 2.654859, 8.167111], [3.661735, 5.107287, 7.536191], [5.017193, 7.490819, 7.037866], [3.674073, 2.998574, 5.719493], [6.550423, 8.990812, 17.63649], [8.011299, 2.690847, 18.169902], [6.552896, 5.039535, 18.869042], [8.018273, 7.475949, 19.698248], [6.558242, 1.183905, 20.358001], [8.024392, 3.605411, 20.9665], [6.562715, 6.011859, 21.718214], [8.021105, 8.421708, 22.439851], [6.56401, 1.260457, 0.339849], [8.031777, 3.691171, 1.034337], [6.573947, 6.080046, 1.812602], [8.039337, 8.491755, 2.425987], [6.591435, 2.206561, 3.051936], [8.065393, 4.681089, 3.892955], [6.606035, 7.016273, 4.580471], [8.172344, 0.687859, 5.081213], [8.014497, 6.611201, 16.975062], [6.554528, 2.246398, 15.731699], [8.013285, 4.627609, 15.058361], [6.55356, 7.099828, 14.557445], [8.022097, 0.699111, 13.816753], [6.558836, 3.120274, 13.012216], [8.029924, 5.609122, 12.361653], [6.556375, 8.048373, 11.778233], [8.034445, 1.699349, 10.940517], [6.566409, 4.118019, 10.325376], [8.024449, 6.620148, 9.692971], [6.525614, 9.056152, 8.947694], [8.03457, 2.691404, 8.168422], [6.588012, 5.10413, 7.622782], [7.879561, 7.559071, 7.045518], [6.601643, 3.071886, 5.740193]]}, "relaxed_by_dft_angstrom": {"symbols": ["Au", "Au", "Au", "Au", "Au", "Au", "Au", "Au", "Au", "Au", "Au", "Au", "Au", "Au", "Au", "Au", "Au", "Au", "Au", "Au", "Au", "Au", "Au", "Au", "Au", "Au", "Au", "Au", "Au", "Au", "Be", "Au", "Au", "Au", "Au", "Au", "Au", "Au", "Au", "Au", "Au", "Au", "Au", "Au", "Au", "Au", "Au", "Au", "Au", "Au", "Au", "Au", "Au", "Au", "Au", "Au", "Au", "Au", "Au", "Au", "Au", "Au", "Au", "Au", "Au", "Au", "Au", "Au", "Au", "Au", "Au", "Au", "Au", "Au", "Au", "Au", "Au", "Au", "Au", "Au", "Au", "Au", "Au", "Au", "Au", "Au", "Au", "Au", "Au", "Au", "Au", "Au", "Au", "Au", "Au", "Au"], "cell": [[8.748961, 0.0, 0.0], [0.0, 8.748961, 0.0], [0.0, 0.874896, 22.723757]], "positions": [[0.72167, 8.993822, 17.643573], [2.178332, 2.684858, 18.184415], [0.724186, 5.034144, 18.883739], [2.18114, 7.46876, 19.7069], [0.725999, 1.169421, 20.3792], [2.183171, 3.598429, 20.975661], [0.731031, 6.006735, 21.742898], [2.186038, 8.423829, 22.46915], [0.744072, 1.245563, 0.364817], [2.194098, 3.682968, 1.04181], [0.749499, 6.103569, 1.859038], [2.174313, 8.487575, 2.581943], [0.771786, 2.18823, 3.068471], [2.226205, 4.617095, 3.859563], [0.867307, 6.906958, 4.929138], [2.194965, 0.451196, 6.164003], [2.178067, 6.607526, 16.978328], [0.725076, 2.253081, 15.734016], [2.177175, 4.636068, 15.042253], [0.722364, 7.096552, 14.543147], [2.177973, 0.698956, 13.813699], [0.724066, 3.138183, 12.990972], [2.178302, 5.635282, 12.315678], [0.735963, 8.057017, 11.714589], [2.171216, 1.701329, 10.929487], [0.742823, 4.178913, 10.257842], [2.187832, 6.698616, 9.51057], [0.722148, 9.062058, 8.779757], [2.17968, 2.7187, 8.177875], [0.810972, 5.275761, 7.452731], [2.455949, 7.021818, 6.921315], [0.759898, 3.059431, 5.742402], [3.634938, 8.991692, 17.646322], [5.09529, 2.687389, 18.174115], [3.635137, 5.035563, 18.885104], [5.096326, 7.468233, 19.699247], [3.63813, 1.169833, 20.377032], [5.096857, 3.599414, 20.96319], [3.643002, 6.007413, 21.741164], [5.106016, 8.421137, 22.429366], [3.636874, 1.246725, 0.35941], [5.110479, 3.687415, 1.037106], [3.650101, 6.097277, 1.827764], [5.097683, 8.505094, 2.40234], [3.642287, 2.166942, 3.065747], [5.128645, 4.651538, 3.887122], [3.63368, 7.02279, 4.648904], [5.132512, 0.696857, 5.085295], [5.090157, 6.604715, 16.98194], [3.629697, 2.250806, 15.740612], [5.094979, 4.625079, 15.066015], [3.63364, 7.095765, 14.545317], [5.086849, 0.694894, 13.832008], [3.632954, 3.128595, 13.011739], [5.091985, 5.621366, 12.382512], [3.624037, 8.054059, 11.718429], [5.080898, 1.690402, 10.960252], [3.64134, 4.144108, 10.319844], [5.104683, 6.614304, 9.711529], [3.596147, 9.06883, 8.807076], [5.122151, 2.663749, 8.184029], [3.667288, 5.097928, 7.573782], [5.024446, 7.474681, 7.014456], [3.663555, 3.005841, 5.728786], [6.553904, 8.984484, 17.641746], [8.011997, 2.687718, 18.174834], [6.555277, 5.035361, 18.879595], [8.018919, 7.469139, 19.701814], [6.558085, 1.174795, 20.36229], [8.020428, 3.598915, 20.967963], [6.5629, 6.003392, 21.726121], [8.02257, 8.419039, 22.437732], [6.56432, 1.264875, 0.340741], [8.030746, 3.690168, 1.041863], [6.576926, 6.085873, 1.810766], [8.047297, 8.499131, 2.414678], [6.587613, 2.211388, 3.05312], [8.060514, 4.679501, 3.894068], [6.600237, 7.022602, 4.558804], [8.165012, 0.684411, 5.076878], [8.017315, 6.604596, 16.981608], [6.555175, 2.240444, 15.739336], [8.011199, 4.627601, 15.05896], [6.554058, 7.100778, 14.564193], [8.020813, 0.697922, 13.82482], [6.554605, 3.118707, 13.017326], [8.025994, 5.619968, 12.368247], [6.557641, 8.056726, 11.775406], [8.028228, 1.697234, 10.948547], [6.565258, 4.133012, 10.342076], [8.026703, 6.625351, 9.693159], [6.528627, 9.065491, 8.923291], [8.036105, 2.700326, 8.1874], [6.589225, 5.096471, 7.630374], [7.883239, 7.53776, 7.031193], [6.599595, 3.055623, 5.752096]]}}, {"cell": "clean Σ11(113) tilt boundary", "k_mesh": [4, 4, 2], "energy_eV": -1263695.1050534805, "stress_GPa": [[1.6013, 0.0228, -0.0602], [0.0228, 1.009, -0.0839], [-0.0602, -0.0839, 0.1366]], "total_site_moment_bohr_magnetons": 0.0, "start_made_by": "relaxation in the learned potential PET-OMat", "start_angstrom": {"symbols": ["Au", "Au", "Au", "Au", "Au", "Au", "Au", "Au", "Au", "Au", "Au", "Au", "Au", "Au", "Au", "Au", "Au", "Au", "Au", "Au", "Au", "Au", "Au", "Au", "Au", "Au", "Au", "Au", "Au", "Au", "Au", "Au", "Au", "Au", "Au", "Au", "Au", "Au", "Au", "Au", "Au", "Au", "Au", "Au", "Au", "Au", "Au", "Au", "Au", "Au", "Au", "Au", "Au", "Au", "Au", "Au", "Au", "Au", "Au", "Au", "Au", "Au", "Au", "Au", "Au", "Au", "Au", "Au", "Au", "Au", "Au", "Au", "Au", "Au", "Au", "Au", "Au", "Au", "Au", "Au", "Au", "Au", "Au", "Au", "Au", "Au", "Au", "Au", "Au", "Au", "Au", "Au", "Au", "Au", "Au", "Au"], "cell": [[8.748961, 0.0, -0.0], [0.0, 9.672341, 0.0], [-1.45816, 0.322411, 20.203903]], "positions": [[1.474496, 0.889188, 15.903014], [1.472455, 3.501271, 17.052538], [0.012107, 1.27836, 18.371809], [0.009896, 3.880504, 19.562474], [2.925532, 1.340649, 0.649553], [2.923322, 3.942793, 1.840217], [1.462973, 1.719882, 3.159488], [1.460933, 4.331966, 4.309012], [0.013176, 3.117841, 14.535569], [1.46879, 0.89803, 13.159774], [1.469209, 3.515287, 12.022887], [0.009664, 1.307419, 10.686783], [2.925765, 3.913735, 9.525243], [1.46622, 1.705866, 8.18914], [1.466639, 4.323123, 7.052253], [2.922253, 2.103312, 5.676458], [2.932656, 5.725358, 15.903014], [2.930615, 8.337442, 17.052538], [1.470267, 6.114531, 18.371809], [1.468057, 8.716675, 19.562474], [4.383692, 6.17682, 0.649553], [4.381482, 8.778964, 1.840217], [2.921134, 6.556053, 3.159488], [2.919093, 9.168136, 4.309012], [1.471336, 7.954012, 14.535569], [2.92695, 5.734201, 13.159774], [2.927369, 8.351458, 12.022887], [1.467824, 6.143589, 10.686783], [4.383925, 8.749905, 9.525243], [2.92438, 6.542037, 8.18914], [2.924799, 9.159294, 7.052253], [4.380413, 6.939483, 5.676458], [4.390816, 0.889188, 15.903014], [4.388776, 3.501271, 17.052538], [2.928428, 1.27836, 18.371809], [2.926217, 3.880504, 19.562474], [5.841853, 1.340649, 0.649553], [5.839642, 3.942793, 1.840217], [4.379294, 1.719882, 3.159488], [4.377253, 4.331966, 4.309012], [2.929496, 3.117841, 14.535569], [4.38511, 0.89803, 13.159774], [4.385529, 3.515287, 12.022887], [2.925984, 1.307419, 10.686783], [5.842086, 3.913735, 9.525243], [4.382541, 1.705866, 8.18914], [4.382959, 4.323123, 7.052253], [5.838574, 2.103312, 5.676458], [5.848977, 5.725358, 15.903014], [5.846936, 8.337442, 17.052538], [4.386588, 6.114531, 18.371809], [4.384377, 8.716675, 19.562474], [7.300013, 6.17682, 0.649553], [7.297802, 8.778964, 1.840217], [5.837454, 6.556053, 3.159488], [5.835413, 9.168136, 4.309012], [4.387656, 7.954012, 14.535569], [5.84327, 5.734201, 13.159774], [5.843689, 8.351458, 12.022887], [4.384144, 6.143589, 10.686783], [7.300246, 8.749905, 9.525243], [5.840701, 6.542037, 8.18914], [5.84112, 9.159294, 7.052253], [7.296734, 6.939483, 5.676458], [7.307137, 0.889188, 15.903014], [7.305096, 3.501271, 17.052538], [5.844748, 1.27836, 18.371809], [5.842537, 3.880504, 19.562474], [0.009212, 1.340649, 0.649553], [0.007001, 3.942793, 1.840217], [7.295614, 1.719882, 3.159488], [7.293574, 4.331966, 4.309012], [5.845817, 3.117841, 14.535569], [7.301431, 0.89803, 13.159774], [7.30185, 3.515287, 12.022887], [5.842305, 1.307419, 10.686783], [0.009445, 3.913735, 9.525243], [7.298861, 1.705866, 8.18914], [7.29928, 4.323123, 7.052253], [0.005933, 2.103312, 5.676458], [0.016336, 5.725358, 15.903014], [0.014295, 8.337442, 17.052538], [7.302908, 6.114531, 18.371809], [7.300698, 8.716675, 19.562474], [1.467372, 6.17682, 0.649553], [1.465161, 8.778964, 1.840217], [0.004813, 6.556053, 3.159488], [0.002772, 9.168136, 4.309012], [7.303977, 7.954012, 14.535569], [0.010629, 5.734201, 13.159774], [0.011048, 8.351458, 12.022887], [7.300465, 6.143589, 10.686783], [1.467605, 8.749905, 9.525243], [0.00806, 6.542037, 8.18914], [0.008479, 9.159294, 7.052253], [1.464093, 6.939483, 5.676458]]}, "relaxed_by_dft_angstrom": {"symbols": ["Au", "Au", "Au", "Au", "Au", "Au", "Au", "Au", "Au", "Au", "Au", "Au", "Au", "Au", "Au", "Au", "Au", "Au", "Au", "Au", "Au", "Au", "Au", "Au", "Au", "Au", "Au", "Au", "Au", "Au", "Au", "Au", "Au", "Au", "Au", "Au", "Au", "Au", "Au", "Au", "Au", "Au", "Au", "Au", "Au", "Au", "Au", "Au", "Au", "Au", "Au", "Au", "Au", "Au", "Au", "Au", "Au", "Au", "Au", "Au", "Au", "Au", "Au", "Au", "Au", "Au", "Au", "Au", "Au", "Au", "Au", "Au", "Au", "Au", "Au", "Au", "Au", "Au", "Au", "Au", "Au", "Au", "Au", "Au", "Au", "Au", "Au", "Au", "Au", "Au", "Au", "Au", "Au", "Au", "Au", "Au"], "cell": [[8.748961, 0.0, 0.0], [0.0, 9.672341, 0.0], [-1.45816, 0.322411, 20.203903]], "positions": [[1.462733, 0.82337, 15.901835], [1.465332, 3.448402, 17.048125], [0.008065, 1.247848, 18.374719], [0.009498, 3.867455, 19.557189], [2.92593, 1.353698, 0.654838], [2.927363, 3.973306, 1.837307], [1.470097, 1.772751, 3.163901], [1.472696, 4.397784, 4.310191], [0.010022, 3.039723, 14.536268], [1.473554, 0.843399, 13.15572], [1.470501, 3.47619, 12.028495], [0.010741, 1.298794, 10.679949], [2.924688, 3.92236, 9.532078], [1.464928, 1.744964, 8.183531], [1.461875, 4.377754, 7.056307], [2.925407, 2.181431, 5.675758], [2.920893, 5.65954, 15.901835], [2.923492, 8.284573, 17.048125], [1.466226, 6.084018, 18.374719], [1.467659, 8.703626, 19.557189], [4.384091, 6.189869, 0.654838], [4.385524, 8.809476, 1.837307], [2.928257, 6.608922, 3.163901], [2.930856, 9.233954, 4.310191], [1.468182, 7.875893, 14.536268], [2.931714, 5.67957, 13.15572], [2.928662, 8.31236, 12.028495], [1.468901, 6.134964, 10.679949], [4.382848, 8.75853, 9.532078], [2.923088, 6.581134, 8.183531], [2.920035, 9.213925, 7.056307], [4.383567, 7.017601, 5.675758], [4.379053, 0.82337, 15.901835], [4.381652, 3.448402, 17.048125], [2.924386, 1.247848, 18.374719], [2.925819, 3.867455, 19.557189], [5.842251, 1.353698, 0.654838], [5.843684, 3.973306, 1.837307], [4.386417, 1.772751, 3.163901], [4.389017, 4.397784, 4.310191], [2.926343, 3.039723, 14.536268], [4.389874, 0.843399, 13.15572], [4.386822, 3.47619, 12.028495], [2.927061, 1.298794, 10.679949], [5.841008, 3.92236, 9.532078], [4.381248, 1.744964, 8.183531], [4.378195, 4.377754, 7.056307], [5.841727, 2.181431, 5.675758], [5.837213, 5.65954, 15.901835], [5.839812, 8.284573, 17.048125], [4.382546, 6.084018, 18.374719], [4.383979, 8.703626, 19.557189], [7.300411, 6.189869, 0.654838], [7.301844, 8.809476, 1.837307], [5.844578, 6.608922, 3.163901], [5.847177, 9.233954, 4.310191], [4.384503, 7.875893, 14.536268], [5.848035, 5.67957, 13.15572], [5.844982, 8.31236, 12.028495], [4.385221, 6.134964, 10.679949], [7.299168, 8.75853, 9.532078], [5.839408, 6.581134, 8.183531], [5.836355, 9.213925, 7.056307], [7.299887, 7.017601, 5.675758], [7.295373, 0.82337, 15.901835], [7.297973, 3.448402, 17.048125], [5.840706, 1.247848, 18.374719], [5.842139, 3.867455, 19.557189], [0.00961, 1.353698, 0.654838], [0.011043, 3.973306, 1.837307], [7.302738, 1.772751, 3.163901], [7.305337, 4.397784, 4.310191], [5.842663, 3.039723, 14.536268], [7.306195, 0.843399, 13.15572], [7.303142, 3.47619, 12.028495], [5.843382, 1.298794, 10.679949], [0.008368, 3.92236, 9.532078], [7.297568, 1.744964, 8.183531], [7.294516, 4.377754, 7.056307], [0.009086, 2.181431, 5.675758], [0.004572, 5.65954, 15.901835], [0.007172, 8.284573, 17.048125], [7.298866, 6.084018, 18.374719], [7.300299, 8.703626, 19.557189], [1.46777, 6.189869, 0.654838], [1.469203, 8.809476, 1.837307], [0.011937, 6.608922, 3.163901], [0.014536, 9.233954, 4.310191], [7.300823, 7.875893, 14.536268], [0.015394, 5.67957, 13.15572], [0.012341, 8.31236, 12.028495], [7.301542, 6.134964, 10.679949], [1.466528, 8.75853, 9.532078], [0.006767, 6.581134, 8.183531], [0.003715, 9.213925, 7.056307], [1.467247, 7.017601, 5.675758]]}}, {"cell": "Σ11(113) tilt boundary with one Be", "site": "interstitial, with like sites only 2.92 Å apart, 8 neighbours at 2.32–2.78 Å and the next at 3.28", "energy_from_the_grain_eV": -0.555, "k_mesh": [4, 4, 2], "energy_eV": -1263788.680200598, "stress_GPa": [[0.8693, 0.0188, -0.0425], [0.0188, 0.16, -0.0278], [-0.0425, -0.0278, -0.4194]], "total_site_moment_bohr_magnetons": 0.0, "start_made_by": "relaxation in the learned potential PET-OMat", "start_angstrom": {"symbols": ["Au", "Au", "Au", "Au", "Au", "Au", "Au", "Au", "Au", "Au", "Au", "Au", "Au", "Au", "Au", "Au", "Au", "Au", "Au", "Au", "Au", "Au", "Au", "Au", "Au", "Au", "Au", "Au", "Au", "Au", "Au", "Au", "Au", "Au", "Au", "Au", "Au", "Au", "Au", "Au", "Au", "Au", "Au", "Au", "Au", "Au", "Au", "Au", "Au", "Au", "Au", "Au", "Au", "Au", "Au", "Au", "Au", "Au", "Au", "Au", "Au", "Au", "Au", "Au", "Au", "Au", "Au", "Au", "Au", "Au", "Au", "Au", "Au", "Au", "Au", "Au", "Au", "Au", "Au", "Au", "Au", "Au", "Au", "Au", "Au", "Au", "Au", "Au", "Au", "Au", "Au", "Au", "Au", "Au", "Au", "Au", "Be"], "cell": [[8.748961, 0.0, 0.0], [0.0, 9.672341, 0.0], [-1.45816, 0.322411, 20.203903]], "positions": [[1.455477, 0.758263, 15.911425], [1.463069, 3.392592, 17.048986], [0.006703, 1.20058, 18.371118], [0.009856, 3.840623, 19.542827], [2.928222, 1.343117, 0.632652], [2.924792, 3.989126, 1.817396], [1.474097, 1.842441, 3.132547], [1.478371, 4.456031, 4.311424], [0.004512, 2.97814, 14.549744], [1.474453, 0.780383, 13.173549], [1.470791, 3.427026, 12.063263], [0.012559, 1.26017, 10.713123], [2.918399, 3.909109, 9.578821], [1.466762, 1.796325, 8.221337], [1.461784, 4.425137, 7.07588], [2.917252, 2.219476, 5.680219], [2.914992, 5.597215, 15.902777], [2.919719, 8.222375, 17.04935], [1.468413, 6.039924, 18.373424], [1.472893, 8.669444, 19.55222], [4.392953, 6.178512, 0.665754], [4.393934, 8.808593, 1.834], [2.918191, 6.667941, 3.142627], [2.914079, 9.331416, 4.292146], [1.463847, 7.811, 14.540696], [2.935055, 5.627454, 13.156969], [2.932977, 8.260814, 12.034883], [1.470838, 6.11762, 10.693012], [4.391828, 8.73091, 9.5341], [2.915889, 6.623154, 8.199298], [2.897261, 9.297539, 7.069412], [4.301413, 7.225499, 5.66646], [4.37246, 0.75802, 15.912749], [4.378113, 3.392443, 17.051908], [2.922498, 1.202706, 18.371164], [2.928497, 3.840815, 19.55405], [5.842709, 1.337511, 0.634762], [5.846475, 3.980226, 1.836611], [4.388591, 1.807166, 3.124627], [4.335762, 4.413811, 4.297821], [2.925353, 2.977945, 14.548783], [4.390404, 0.781501, 13.173835], [4.390228, 3.425269, 12.050283], [2.928324, 1.260605, 10.713107], [5.842547, 3.896881, 9.558252], [4.381814, 1.742718, 8.239738], [4.31342, 4.355065, 7.107188], [5.842535, 2.209826, 5.684582], [5.830219, 5.595992, 15.900989], [5.834963, 8.220944, 17.049671], [4.381032, 6.03994, 18.377667], [4.384418, 8.667551, 19.554908], [7.293884, 6.178834, 0.666073], [7.299512, 8.808992, 1.834195], [5.848957, 6.633961, 3.217696], [5.852674, 9.325295, 4.293005], [4.380633, 7.812024, 14.541828], [5.848323, 5.626303, 13.154204], [5.845687, 8.258246, 12.034829], [4.395909, 6.104485, 10.66992], [7.294207, 8.730524, 9.533871], [5.841315, 6.582973, 8.116251], [5.836832, 9.284075, 7.066854], [7.386654, 7.225466, 5.665617], [7.288326, 0.757321, 15.913779], [7.292159, 3.392025, 17.050453], [5.838307, 1.20233, 18.372288], [5.839989, 3.84099, 19.554799], [0.009446, 1.342958, 0.632747], [0.019414, 3.989152, 1.817465], [7.308409, 1.806911, 3.12458], [7.369552, 4.413226, 4.298049], [5.838831, 2.977437, 14.547762], [7.307126, 0.781422, 13.174968], [7.300501, 3.425227, 12.050687], [5.84509, 1.252789, 10.715257], [0.017741, 3.908694, 9.578462], [7.301082, 1.742392, 8.239424], [7.359169, 4.355018, 7.107171], [0.019235, 2.218981, 5.680259], [-0.002316, 5.596296, 15.901826], [0.003357, 8.220798, 17.051316], [7.293442, 6.039866, 18.37358], [7.296246, 8.669182, 19.552344], [1.469526, 6.186688, 0.638572], [1.472369, 8.835966, 1.815644], [0.03127, 6.66737, 3.142864], [0.042613, 9.330787, 4.291639], [7.297061, 7.811161, 14.54209], [0.013059, 5.628072, 13.155939], [0.009253, 8.261296, 12.034744], [7.294285, 6.104502, 10.669672], [1.468652, 8.762268, 9.548576], [0.018449, 6.623167, 8.199102], [0.028169, 9.296914, 7.068891], [1.469768, 7.074575, 5.677502], [5.841101, 5.42146, 5.724566]]}, "relaxed_by_dft_angstrom": {"symbols": ["Au", "Au", "Au", "Au", "Au", "Au", "Au", "Au", "Au", "Au", "Au", "Au", "Au", "Au", "Au", "Au", "Au", "Au", "Au", "Au", "Au", "Au", "Au", "Au", "Au", "Au", "Au", "Au", "Au", "Au", "Au", "Au", "Au", "Au", "Au", "Au", "Au", "Au", "Au", "Au", "Au", "Au", "Au", "Au", "Au", "Au", "Au", "Au", "Au", "Au", "Au", "Au", "Au", "Au", "Au", "Au", "Au", "Au", "Au", "Au", "Au", "Au", "Au", "Au", "Au", "Au", "Au", "Au", "Au", "Au", "Au", "Au", "Au", "Au", "Au", "Au", "Au", "Au", "Au", "Au", "Au", "Au", "Au", "Au", "Au", "Au", "Au", "Au", "Au", "Au", "Au", "Au", "Au", "Au", "Au", "Au", "Be"], "cell": [[8.748961, 0.0, 0.0], [0.0, 9.672341, 0.0], [-1.45816, 0.322411, 20.203903]], "positions": [[1.462403, 0.774693, 15.912623], [1.466148, 3.405523, 17.048868], [0.006841, 1.213686, 18.373674], [0.009238, 3.848724, 19.540783], [2.928273, 1.346551, 0.636866], [2.922345, 3.982846, 1.815369], [1.47009, 1.825236, 3.137285], [1.473863, 4.435075, 4.312041], [0.006147, 2.992262, 14.550051], [1.472237, 0.798207, 13.172902], [1.470187, 3.44102, 12.06163], [0.010172, 1.270734, 10.713063], [2.919437, 3.911428, 9.575823], [1.468128, 1.77802, 8.224645], [1.465491, 4.396274, 7.073552], [2.917685, 2.182421, 5.682859], [2.918345, 5.611627, 15.903003], [2.923356, 8.238284, 17.048375], [1.467761, 6.053718, 18.371467], [1.470037, 8.679846, 19.552797], [4.393074, 6.182326, 0.657066], [4.391188, 8.803614, 1.833013], [2.918105, 6.646044, 3.139578], [2.904422, 9.300799, 4.292167], [1.467231, 7.830229, 14.539541], [2.934603, 5.644643, 13.157172], [2.930164, 8.277144, 12.033876], [1.469259, 6.122845, 10.693849], [4.391133, 8.733765, 9.535002], [2.917578, 6.603438, 8.199441], [2.898991, 9.267272, 7.069874], [4.30893, 7.193528, 5.66255], [4.379856, 0.775264, 15.91398], [4.380522, 3.406905, 17.054332], [2.923281, 1.214192, 18.374049], [2.926577, 3.84951, 19.553002], [5.842113, 1.34438, 0.641385], [5.844076, 3.976268, 1.839327], [4.382748, 1.787677, 3.132829], [4.327227, 4.386966, 4.29347], [2.929154, 2.994916, 14.547046], [4.388361, 0.79756, 13.172456], [4.389236, 3.440708, 12.047525], [2.929134, 1.270664, 10.712772], [5.84298, 3.900967, 9.555869], [4.380562, 1.729736, 8.234974], [4.318277, 4.332802, 7.10566], [5.84288, 2.1794, 5.686349], [5.835009, 5.610137, 15.902924], [5.838223, 8.236545, 17.050546], [4.381056, 6.053672, 18.373584], [4.382856, 8.681481, 19.555178], [7.292806, 6.1831, 0.658184], [7.296606, 8.804776, 1.833054], [5.845346, 6.61544, 3.202501], [5.846394, 9.299271, 4.293662], [4.384089, 7.829461, 14.539722], [5.848571, 5.644169, 13.156059], [5.845179, 8.278329, 12.03392], [4.394776, 6.11619, 10.676684], [7.294976, 8.733834, 9.534739], [5.842501, 6.570639, 8.131697], [5.84069, 9.260053, 7.066179], [7.378737, 7.195032, 5.664248], [7.293325, 0.772464, 15.913382], [7.2935, 3.404639, 17.052695], [5.839149, 1.214303, 18.375474], [5.838072, 3.850583, 19.555479], [0.007181, 1.347671, 0.637469], [0.018007, 3.983384, 1.816208], [7.306183, 1.790074, 3.133885], [7.368082, 4.389704, 4.296299], [5.840698, 2.995869, 14.546105], [7.305052, 0.798512, 13.172916], [7.301646, 3.441413, 12.050206], [5.844116, 1.265598, 10.712047], [0.01721, 3.910324, 9.57631], [7.303751, 1.727542, 8.235391], [7.362226, 4.3299, 7.10813], [0.019618, 2.182349, 5.682925], [0.001905, 5.609646, 15.902574], [0.006642, 8.236937, 17.049549], [7.295194, 6.053132, 18.37176], [7.296004, 8.680155, 19.553348], [1.468499, 6.18813, 0.636963], [1.469224, 8.829983, 1.815677], [0.024164, 6.646598, 3.140313], [0.038278, 9.301463, 4.292076], [7.300528, 7.828335, 14.541031], [0.01412, 5.644464, 13.156967], [0.009026, 8.27726, 12.034011], [7.293136, 6.115357, 10.676551], [1.468676, 8.761298, 9.549822], [0.016635, 6.602647, 8.199777], [0.035734, 9.267242, 7.070142], [1.46939, 7.048771, 5.676278], [5.844377, 5.455691, 5.725019]]}}, {"cell": "Σ11(113) tilt boundary with one Be", "site": "in place of one Au, with the grains slid, 6 neighbours at 2.29–2.49 Å and the next at 2.96", "energy_from_the_grain_eV": -0.19, "k_mesh": [4, 4, 2], "energy_eV": -1250624.8197355217, "stress_GPa": [[1.6718, 0.0028, 0.0284], [0.0028, 1.1387, -0.0351], [0.0284, -0.0351, 0.3924]], "total_site_moment_bohr_magnetons": 0.0, "start_made_by": "relaxation in the learned potential PET-OMat", "start_angstrom": {"symbols": ["Au", "Au", "Au", "Au", "Au", "Au", "Au", "Au", "Au", "Au", "Au", "Au", "Au", "Au", "Au", "Au", "Au", "Au", "Au", "Au", "Au", "Au", "Au", "Au", "Au", "Au", "Au", "Au", "Au", "Au", "Au", "Be", "Au", "Au", "Au", "Au", "Au", "Au", "Au", "Au", "Au", "Au", "Au", "Au", "Au", "Au", "Au", "Au", "Au", "Au", "Au", "Au", "Au", "Au", "Au", "Au", "Au", "Au", "Au", "Au", "Au", "Au", "Au", "Au", "Au", "Au", "Au", "Au", "Au", "Au", "Au", "Au", "Au", "Au", "Au", "Au", "Au", "Au", "Au", "Au", "Au", "Au", "Au", "Au", "Au", "Au", "Au", "Au", "Au", "Au", "Au", "Au", "Au", "Au", "Au", "Au"], "cell": [[8.748961, 0.0, 0.0], [0.0, 9.672341, 0.0], [-1.45816, 0.322411, 20.203903]], "positions": [[0.844346, 0.963747, 15.802319], [0.856077, 3.603742, 17.116624], [-0.585665, 1.398419, 18.317911], [-0.588909, 4.05031, 19.586424], [2.342574, 1.542234, 0.602191], [2.328804, 4.191935, 1.907531], [0.860275, 1.987613, 3.064932], [0.847926, 4.549557, 4.427431], [-0.617782, 3.167598, 14.651243], [2.29632, 0.581526, 13.278662], [2.293395, 3.210163, 11.910699], [0.82645, 1.017371, 10.763169], [3.748942, 3.690859, 9.426577], [2.293661, 1.461496, 8.272079], [2.280158, 4.127363, 6.962], [3.782521, 1.999971, 5.825741], [2.31188, 5.803623, 15.806058], [2.329267, 8.442358, 17.119683], [0.874961, 6.239379, 18.314422], [0.906918, 8.888171, 19.603658], [3.834552, 6.380618, 0.622199], [3.857085, 9.025042, 1.913991], [2.415832, 6.831775, 3.064653], [2.297338, 9.527515, 4.415508], [0.866273, 8.006834, 14.652228], [3.753487, 5.420935, 13.272646], [3.70042, 8.046705, 11.904977], [2.260282, 5.859554, 10.764165], [5.13726, 8.50074, 9.425028], [3.701817, 6.320291, 8.183553], [3.741846, 8.864843, 6.845763], [3.856933, 7.700496, 4.757677], [3.760363, 0.965022, 15.801053], [3.76913, 3.608408, 17.123039], [2.330492, 1.40767, 18.320631], [2.330694, 4.064199, 19.611232], [5.24912, 1.54812, 0.606676], [5.245474, 4.236714, 1.938333], [3.789712, 2.049749, 3.07397], [3.800292, 4.712817, 4.49517], [2.302112, 3.1703, 14.653186], [5.210737, 0.588005, 13.275896], [5.205872, 3.221937, 11.90475], [3.738007, 1.022952, 10.757972], [6.649012, 3.708947, 9.424634], [5.188551, 1.474841, 8.272645], [5.199264, 4.240402, 6.919085], [6.681751, 2.003464, 5.826803], [5.221881, 5.800886, 15.805853], [5.240241, 8.43882, 17.119199], [3.792325, 6.244381, 18.332228], [3.817285, 8.889345, 19.611286], [6.725266, 6.371786, 0.637917], [6.759219, 8.999872, 1.912698], [5.414181, 6.834915, 3.30387], [5.295029, 9.509083, 4.43568], [3.784217, 8.006547, 14.648057], [6.65975, 5.422956, 13.278835], [6.611748, 8.055486, 11.913337], [5.171807, 5.867487, 10.732984], [8.056493, 8.519473, 9.452027], [6.563827, 6.362154, 8.212158], [6.592453, 8.99847, 6.953113], [7.87406, 6.826036, 5.770498], [6.675383, 0.963371, 15.802401], [6.682248, 3.601183, 17.115059], [5.240604, 1.403717, 18.318054], [5.240223, 4.059876, 19.607866], [-0.584092, 1.533608, 0.589613], [-0.584363, 4.179049, 1.897957], [6.701417, 1.988917, 3.057654], [6.693445, 4.555077, 4.450397], [5.21439, 3.171449, 14.648887], [8.127748, 0.583279, 13.278733], [8.119571, 3.213915, 11.909989], [6.649993, 1.035149, 10.760425], [0.827087, 3.689107, 9.45555], [8.118415, 1.516789, 8.291555], [8.109386, 4.195357, 6.950254], [0.835581, 1.9767, 5.825793], [-0.611342, 5.798862, 15.796748], [-0.588314, 8.436742, 17.122324], [6.706666, 6.236548, 18.320368], [6.72426, 8.879181, 19.597079], [0.910015, 6.370778, 0.59566], [0.915486, 9.02864, 1.884113], [-0.465348, 6.807607, 3.069784], [-0.58195, 9.428279, 4.43979], [6.699685, 8.007256, 14.654412], [0.839209, 5.413423, 13.294767], [0.789994, 8.04774, 11.90995], [8.084968, 5.868609, 10.788461], [2.248275, 8.48906, 9.411684], [0.730388, 6.327912, 8.294783], [0.74769, 8.989376, 6.964731], [2.064031, 6.755035, 5.834852]]}, "relaxed_by_dft_angstrom": {"symbols": ["Au", "Au", "Au", "Au", "Au", "Au", "Au", "Au", "Au", "Au", "Au", "Au", "Au", "Au", "Au", "Au", "Au", "Au", "Au", "Au", "Au", "Au", "Au", "Au", "Au", "Au", "Au", "Au", "Au", "Au", "Au", "Be", "Au", "Au", "Au", "Au", "Au", "Au", "Au", "Au", "Au", "Au", "Au", "Au", "Au", "Au", "Au", "Au", "Au", "Au", "Au", "Au", "Au", "Au", "Au", "Au", "Au", "Au", "Au", "Au", "Au", "Au", "Au", "Au", "Au", "Au", "Au", "Au", "Au", "Au", "Au", "Au", "Au", "Au", "Au", "Au", "Au", "Au", "Au", "Au", "Au", "Au", "Au", "Au", "Au", "Au", "Au", "Au", "Au", "Au", "Au", "Au", "Au", "Au", "Au", "Au"], "cell": [[8.748961, 0.0, 0.0], [0.0, 9.672341, 0.0], [-1.45816, 0.322411, 20.203903]], "positions": [[0.852777, 0.977527, 15.801843], [0.861988, 3.61412, 17.127154], [-0.588511, 1.40439, 18.31337], [-0.585625, 4.063712, 19.604956], [2.341036, 1.536523, 0.593609], [2.33439, 4.195667, 1.920991], [0.876941, 1.97768, 3.06085], [0.832016, 4.548896, 4.423408], [-0.610708, 3.184678, 14.647749], [2.285867, 0.572535, 13.284966], [2.284175, 3.220325, 11.897575], [0.819747, 1.016794, 10.773986], [3.742885, 3.709686, 9.411326], [2.289459, 1.4658, 8.281964], [2.281044, 4.126248, 6.950888], [3.768268, 1.975284, 5.822283], [2.318875, 5.812528, 15.802706], [2.3268, 8.454275, 17.12413], [0.872721, 6.240208, 18.307295], [0.893641, 8.896684, 19.611865], [3.819691, 6.373786, 0.611197], [3.843171, 9.022497, 1.903112], [2.405807, 6.823159, 3.077886], [2.301603, 9.497843, 4.423937], [0.861287, 8.023099, 14.650284], [3.747411, 5.416763, 13.274727], [3.712409, 8.058002, 11.898073], [2.266308, 5.861373, 10.770456], [5.150535, 8.517491, 9.414932], [3.722591, 6.329197, 8.193946], [3.75183, 8.88302, 6.86076], [3.898386, 7.63077, 4.804292], [3.768887, 0.975708, 15.803508], [3.77715, 3.621962, 17.129796], [2.330672, 1.411035, 18.315564], [2.332835, 4.070184, 19.621436], [5.254971, 1.543217, 0.596781], [5.251085, 4.228226, 1.942764], [3.799971, 2.024188, 3.064168], [3.786268, 4.691845, 4.492558], [2.310123, 3.186099, 14.649614], [5.199517, 0.577333, 13.283294], [5.197567, 3.228911, 11.890868], [3.731908, 1.023587, 10.773785], [6.644328, 3.716731, 9.412064], [5.182322, 1.471575, 8.286845], [5.202671, 4.230884, 6.910784], [6.661811, 1.972216, 5.827951], [5.230797, 5.808892, 15.803238], [5.245636, 8.454579, 17.123901], [3.792368, 6.248033, 18.31927], [3.805641, 8.893639, 19.60956], [6.720359, 6.372229, 0.618358], [6.740479, 9.004433, 1.907685], [5.385122, 6.817904, 3.254158], [5.282954, 9.483885, 4.426531], [3.780935, 8.022026, 14.650235], [6.653433, 5.409839, 13.282776], [6.620965, 8.060298, 11.902427], [5.175844, 5.868315, 10.743727], [8.068276, 8.530576, 9.43654], [6.582358, 6.352922, 8.221498], [6.598724, 8.981163, 6.939037], [7.903333, 6.799191, 5.780224], [6.684967, 0.976867, 15.79878], [6.690739, 3.617047, 17.124427], [5.241927, 1.410674, 18.31114], [5.242929, 4.071249, 19.618406], [-0.58159, 1.536753, 0.586212], [-0.582583, 4.186383, 1.908613], [6.713619, 1.980637, 3.058118], [6.678975, 4.561658, 4.454563], [5.219312, 3.186179, 14.6434], [8.117697, 0.569754, 13.283334], [8.112006, 3.218712, 11.897793], [6.645984, 1.02507, 10.773394], [0.822608, 3.701035, 9.436744], [8.108666, 1.510669, 8.298243], [8.111142, 4.184865, 6.938369], [0.820965, 1.949377, 5.82494], [-0.600524, 5.809005, 15.794756], [-0.586719, 8.453051, 17.128866], [6.70798, 6.244026, 18.311185], [6.718441, 8.893372, 19.610505], [0.903376, 6.372817, 0.595202], [0.907597, 9.023782, 1.905902], [-0.492988, 6.805748, 3.067789], [-0.592732, 9.432417, 4.434307], [6.696482, 8.020547, 14.65222], [0.834676, 5.403668, 13.293377], [0.799471, 8.055394, 11.899114], [8.087267, 5.860304, 10.798078], [2.256899, 8.516247, 9.406589], [0.74584, 6.322472, 8.312368], [0.757593, 8.987182, 6.956287], [2.078212, 6.726474, 5.855769]]}}, {"cell": "Σ11(113) tilt boundary with one Be", "site": "in place of one Au, 0.6 Å from site 1, with like sites only 2.75 Å apart, 9 neighbours at 2.40–2.99 Å and the next at 3.57", "energy_from_the_grain_eV": -0.068, "k_mesh": [4, 4, 2], "energy_eV": -1250624.693414605, "stress_GPa": [[2.1316, 0.0107, -0.0523], [0.0107, 1.1782, 0.0212], [-0.0523, 0.0212, 0.5746]], "total_site_moment_bohr_magnetons": 0.0, "start_made_by": "relaxation in the learned potential PET-OMat", "start_angstrom": {"symbols": ["Au", "Au", "Au", "Au", "Au", "Au", "Au", "Au", "Au", "Au", "Au", "Au", "Au", "Au", "Au", "Au", "Au", "Au", "Au", "Au", "Au", "Au", "Au", "Au", "Au", "Au", "Au", "Au", "Au", "Au", "Au", "Au", "Au", "Au", "Au", "Au", "Au", "Au", "Au", "Au", "Au", "Au", "Au", "Au", "Au", "Au", "Au", "Au", "Au", "Au", "Au", "Au", "Au", "Au", "Au", "Au", "Au", "Au", "Au", "Au", "Au", "Au", "Au", "Au", "Au", "Au", "Au", "Au", "Au", "Au", "Au", "Be", "Au", "Au", "Au", "Au", "Au", "Au", "Au", "Au", "Au", "Au", "Au", "Au", "Au", "Au", "Au", "Au", "Au", "Au", "Au", "Au", "Au", "Au", "Au", "Au"], "cell": [[8.748961, 0.0, 0.0], [0.0, 9.672341, 0.0], [-1.45816, 0.322411, 20.203903]], "positions": [[1.458008, 0.809511, 15.921637], [1.462197, 3.445811, 17.073183], [0.010672, 1.274092, 18.402968], [0.023823, 3.898768, 19.602504], [2.929136, 1.435904, 0.693615], [2.931846, 4.000238, 2.045799], [1.483186, 1.821692, 3.214152], [0.996366, 4.422549, 4.405361], [0.005812, 3.013954, 14.545761], [1.469119, 0.803865, 13.172227], [1.467533, 3.43454, 12.042544], [0.001713, 1.259196, 10.687729], [2.922913, 3.886726, 9.544568], [1.477139, 1.708779, 8.224856], [1.460031, 4.345474, 7.08416], [2.927757, 2.26827, 5.670302], [2.916759, 5.64466, 15.911165], [2.919886, 8.282697, 17.066028], [1.467431, 6.094342, 18.400611], [1.470021, 8.73458, 19.577898], [4.354818, 6.211706, 0.70592], [4.375042, 8.861064, 1.843788], [2.93353, 6.512374, 3.292011], [2.940627, 9.217027, 4.311561], [1.464746, 7.847568, 14.548075], [2.926812, 5.638109, 13.157817], [2.927988, 8.259378, 12.038155], [1.451866, 6.07719, 10.670482], [4.382775, 8.709182, 9.55349], [2.923821, 6.556375, 8.214157], [2.91879, 9.202803, 7.065963], [4.373335, 7.026738, 5.709042], [4.377118, 0.806149, 15.92262], [4.383056, 3.445021, 17.060371], [2.923444, 1.274869, 18.402392], [2.917173, 3.899047, 19.601826], [5.854844, 1.418062, 0.700341], [5.874106, 4.053464, 1.836814], [4.38582, 1.822745, 3.214488], [4.885666, 4.424279, 4.40541], [2.923093, 3.008442, 14.565376], [4.390422, 0.802234, 13.172448], [4.383344, 3.43476, 12.03813], [2.926778, 1.262355, 10.713599], [5.869056, 3.883721, 9.485494], [4.370295, 1.708149, 8.224101], [4.377803, 4.344883, 7.08263], [5.819061, 2.069803, 5.763989], [5.835614, 5.645565, 15.913662], [5.838199, 8.275861, 17.071845], [4.364166, 6.101154, 18.386255], [4.373708, 8.749449, 19.577603], [7.302961, 6.273, 0.597486], [7.307564, 8.916105, 1.844829], [5.874893, 6.699858, 3.135666], [5.858387, 9.310183, 4.298708], [4.382123, 7.84464, 14.548858], [5.845178, 5.640212, 13.158182], [5.846635, 8.267221, 12.033692], [4.39929, 6.077444, 10.670258], [7.299319, 8.684554, 9.540978], [5.88206, 6.478976, 8.126041], [5.831437, 9.177578, 7.10218], [7.302235, 7.175918, 5.61359], [7.291752, 0.807581, 15.921509], [7.297624, 3.443683, 17.054978], [5.842295, 1.261402, 18.397421], [5.846317, 3.90101, 19.545789], [0.003443, 1.41758, 0.701271], [-0.011467, 4.052678, 1.838297], [7.308114, 2.042317, 3.303076], [7.312997, 4.759537, 3.79626], [5.839426, 3.011392, 14.535246], [7.304863, 0.804254, 13.171419], [7.301649, 3.431324, 12.02058], [5.851994, 1.258842, 10.687456], [-0.022862, 3.884379, 9.486476], [7.297915, 1.779877, 8.198045], [7.295796, 4.446828, 6.194302], [0.037449, 2.069017, 5.763711], [0.004448, 5.644461, 15.911657], [0.007697, 8.282126, 17.064723], [7.319437, 6.100624, 18.386455], [7.316334, 8.748894, 19.57703], [1.500704, 6.210353, 0.706043], [1.490363, 8.859334, 1.844593], [-0.007441, 6.697677, 3.137304], [0.021578, 9.308867, 4.299401], [7.295987, 7.846587, 14.548323], [0.009471, 5.6413, 13.15819], [0.0087, 8.267783, 12.034504], [7.300091, 6.069251, 10.662075], [1.46724, 8.709213, 9.553921], [-0.034985, 6.480447, 8.126629], [0.006716, 9.178092, 7.103269], [1.482329, 7.028029, 5.708702]]}, "relaxed_by_dft_angstrom": {"symbols": ["Au", "Au", "Au", "Au", "Au", "Au", "Au", "Au", "Au", "Au", "Au", "Au", "Au", "Au", "Au", "Au", "Au", "Au", "Au", "Au", "Au", "Au", "Au", "Au", "Au", "Au", "Au", "Au", "Au", "Au", "Au", "Au", "Au", "Au", "Au", "Au", "Au", "Au", "Au", "Au", "Au", "Au", "Au", "Au", "Au", "Au", "Au", "Au", "Au", "Au", "Au", "Au", "Au", "Au", "Au", "Au", "Au", "Au", "Au", "Au", "Au", "Au", "Au", "Au", "Au", "Au", "Au", "Au", "Au", "Au", "Au", "Be", "Au", "Au", "Au", "Au", "Au", "Au", "Au", "Au", "Au", "Au", "Au", "Au", "Au", "Au", "Au", "Au", "Au", "Au", "Au", "Au", "Au", "Au", "Au", "Au"], "cell": [[8.748961, 0.0, 0.0], [0.0, 9.672341, 0.0], [-1.45816, 0.322411, 20.203903]], "positions": [[1.46219, 0.821324, 15.923883], [1.464787, 3.454795, 17.07203], [0.01106, 1.27976, 18.400497], [0.017125, 3.911376, 19.604409], [2.928631, 1.43669, 0.685647], [2.932855, 4.030355, 2.001342], [1.484478, 1.827239, 3.199862], [1.059498, 4.418589, 4.404084], [0.007701, 3.020301, 14.543655], [1.468344, 0.803593, 13.172254], [1.468402, 3.436426, 12.035465], [0.001118, 1.263016, 10.686328], [2.924997, 3.8818, 9.544619], [1.469699, 1.709486, 8.217623], [1.458017, 4.340805, 7.085317], [2.926454, 2.241235, 5.67379], [2.920515, 5.647608, 15.91013], [2.920803, 8.28713, 17.065445], [1.467755, 6.100106, 18.389582], [1.46882, 8.741566, 19.575182], [4.365839, 6.220266, 0.686437], [4.374513, 8.857274, 1.844777], [2.931277, 6.540386, 3.26092], [2.934161, 9.231688, 4.313696], [1.466808, 7.852345, 14.550039], [2.929911, 5.643296, 13.158232], [2.925614, 8.265889, 12.031109], [1.457796, 6.084893, 10.676126], [4.388346, 8.709801, 9.544685], [2.924351, 6.549629, 8.207442], [2.922812, 9.196975, 7.07105], [4.371661, 7.023196, 5.703883], [4.379933, 0.813529, 15.925201], [4.381018, 3.448261, 17.07029], [2.922846, 1.279434, 18.403146], [2.921427, 3.910775, 19.608135], [5.846855, 1.413952, 0.694508], [5.879143, 4.042191, 1.875643], [4.378374, 1.830126, 3.201958], [4.820852, 4.422416, 4.411021], [2.924319, 3.012831, 14.555635], [4.38886, 0.801321, 13.173063], [4.385692, 3.434467, 12.03649], [2.926385, 1.256309, 10.706321], [5.867526, 3.894138, 9.487183], [4.378932, 1.70762, 8.216953], [4.37841, 4.339157, 7.084091], [5.82923, 2.06785, 5.735636], [5.836843, 5.647515, 15.915516], [5.83914, 8.281806, 17.07094], [4.371586, 6.098594, 18.38466], [4.374416, 8.741259, 19.575975], [7.303444, 6.25316, 0.611569], [7.30687, 8.894719, 1.838782], [5.873807, 6.679474, 3.143723], [5.845088, 9.288261, 4.294545], [4.382871, 7.852236, 14.549343], [5.84735, 5.643613, 13.16316], [5.845401, 8.270033, 12.0342], [4.394397, 6.084038, 10.67591], [7.298553, 8.697951, 9.53872], [5.881043, 6.482067, 8.142574], [5.837319, 9.179075, 7.094693], [7.302105, 7.154553, 5.628884], [7.295566, 0.815099, 15.923751], [7.299082, 3.448076, 17.066901], [5.840937, 1.264324, 18.400223], [5.843201, 3.896136, 19.573482], [0.012674, 1.415813, 0.691694], [-0.015511, 4.042592, 1.874559], [7.306871, 1.94818, 3.255628], [7.308317, 4.732068, 3.868334], [5.841879, 3.017854, 14.544584], [7.302277, 0.810275, 13.170651], [7.30051, 3.43867, 12.02126], [5.850008, 1.263496, 10.684867], [-0.018261, 3.8942, 9.49171], [7.299927, 1.784286, 8.186017], [7.301792, 4.461038, 6.25638], [0.025183, 2.069707, 5.733795], [0.005381, 5.649018, 15.911735], [0.009526, 8.287803, 17.065065], [7.310158, 6.099264, 18.383131], [7.313, 8.742074, 19.574698], [1.492124, 6.220596, 0.685621], [1.486885, 8.856472, 1.845013], [-0.011228, 6.67601, 3.146898], [0.022552, 9.286346, 4.296038], [7.297895, 7.856298, 14.551032], [0.010795, 5.646091, 13.160636], [0.00702, 8.272867, 12.03377], [7.299542, 6.078987, 10.670753], [1.461676, 8.710444, 9.545667], [-0.033318, 6.48656, 8.144729], [0.010873, 9.181256, 7.09479], [1.482615, 7.022131, 5.704628]]}}, {"cell": "clean Σ5(100) twist boundary", "k_mesh": [4, 4, 2], "energy_eV": -1316346.947718376, "stress_GPa": [[1.8846, -0.038, -0.0541], [-0.038, 1.7833, 0.018], [-0.0541, 0.018, 0.1908]], "total_site_moment_bohr_magnetons": 0.0, "start_made_by": "relaxation in the learned potential PET-OMat", "start_angstrom": {"symbols": ["Au", "Au", "Au", "Au", "Au", "Au", "Au", "Au", "Au", "Au", "Au", "Au", "Au", "Au", "Au", "Au", "Au", "Au", "Au", "Au", "Au", "Au", "Au", "Au", "Au", "Au", "Au", "Au", "Au", "Au", "Au", "Au", "Au", "Au", "Au", "Au", "Au", "Au", "Au", "Au", "Au", "Au", "Au", "Au", "Au", "Au", "Au", "Au", "Au", "Au", "Au", "Au", "Au", "Au", "Au", "Au", "Au", "Au", "Au", "Au", "Au", "Au", "Au", "Au", "Au", "Au", "Au", "Au", "Au", "Au", "Au", "Au", "Au", "Au", "Au", "Au", "Au", "Au", "Au", "Au", "Au", "Au", "Au", "Au", "Au", "Au", "Au", "Au", "Au", "Au", "Au", "Au", "Au", "Au", "Au", "Au", "Au", "Au", "Au", "Au"], "cell": [[8.748961, -2.91632, 0.0], [2.91632, 8.748961, 0.0], [1.749792, -0.583264, 21.268301]], "positions": [[10.52832, 2.248546, 17.20622], [4.685574, 2.324675, 16.860195], [4.673985, 5.31329, 17.206249], [7.675675, 2.337467, 17.205697], [10.43812, -0.601266, 17.205359], [11.928068, 3.802462, 19.191777], [6.127068, 3.735578, 19.197805], [9.05504, 0.870618, 19.289798], [3.24663, 0.924336, 19.188972], [3.276237, 3.7679, 19.193999], [0.018773, 0.001207, 0.010574], [10.527249, -0.582976, 21.277035], [10.520151, 2.338549, 21.267928], [2.93247, 2.913242, 0.02152], [2.925372, 5.834768, 0.012413], [1.524553, 1.449329, 2.097671], [10.176384, 1.483891, 2.09545], [10.205991, 4.327455, 2.100476], [4.397581, 4.381173, 1.99965], [7.325553, 1.516214, 2.091643], [2.9243, 3.003246, 4.083229], [3.014501, 5.853057, 4.08409], [5.776946, 2.914324, 4.083752], [8.778636, -0.061499, 4.0832], [8.767047, 2.927117, 4.429254], [2.695462, 1.97962, 14.71824], [10.855504, 3.252784, 14.71735], [4.333188, 4.31359, 14.71738], [6.668658, 2.67314, 14.717902], [9.053063, 0.868845, 15.063404], [4.685056, 2.32728, 12.633801], [4.145741, 6.396571, 12.731822], [9.364015, -1.114792, 12.734627], [8.74641, 2.862464, 12.725794], [11.046468, 1.177823, 12.729601], [9.642631, -3.206745, 10.644724], [9.058894, 0.871101, 10.633778], [2.635133, 2.047729, 10.646564], [10.817488, 3.204062, 10.642885], [4.393726, 4.380691, 10.655671], [8.767564, 2.924512, 8.655648], [2.406153, 4.073968, 8.559848], [4.706211, 2.389328, 8.563655], [4.088606, 6.366584, 8.554822], [9.30688, -1.14478, 8.557627], [10.757159, 3.272172, 6.571209], [4.399557, 4.382946, 6.226045], [6.783963, 2.578652, 6.571547], [9.119432, 0.938202, 6.572069], [2.597117, 1.999008, 6.572098], [4.695679, -0.667775, 17.20622], [10.518215, 5.240995, 16.860195], [7.590305, -0.519351, 17.206249], [1.843034, -0.578853, 17.205697], [7.521799, 5.231375, 17.205359], [6.095427, 0.886142, 19.191777], [9.043388, -2.097063, 19.197805], [6.138719, 6.703259, 19.289798], [9.079271, 3.840657, 19.188972], [9.108878, 6.684221, 19.193999], [5.851414, 2.917528, 0.010574], [7.610928, 5.249665, 21.277035], [4.68751, -0.577771, 21.267928], [8.765111, 5.829563, 0.02152], [5.841692, 0.002127, 0.012413], [7.357194, 4.36565, 2.097671], [4.343743, -1.432429, 2.09545], [4.37335, 1.411135, 2.100476], [7.313901, -1.451468, 1.99965], [4.409232, 7.348855, 2.091643], [8.756941, 5.919566, 4.083229], [5.930821, 0.020416, 4.08409], [11.609587, 5.830644, 4.083752], [5.862316, 5.771142, 4.0832], [2.934406, 0.010796, 4.429254], [8.528103, 4.89594, 14.71824], [5.022863, 0.336463, 14.71735], [7.249509, -1.519051, 14.71738], [9.584978, -3.159501, 14.717902], [6.136743, 6.701486, 15.063404], [10.517697, 5.2436, 12.633801], [7.062061, 0.56393, 12.731822], [6.447695, 4.717849, 12.734627], [2.913769, -0.053857, 12.725794], [5.213827, -1.738497, 12.729601], [6.72631, 2.625896, 10.644724], [6.142574, 6.703742, 10.633778], [8.467774, 4.96405, 10.646564], [4.984847, 0.287742, 10.642885], [7.310047, -1.45195, 10.655671], [2.934923, 0.008191, 8.655648], [5.322473, -1.758673, 8.559848], [10.538852, 5.305648, 8.563655], [7.004926, 0.533943, 8.554822], [6.39056, 4.687861, 8.557627], [4.924518, 0.355851, 6.571209], [7.315878, -1.449695, 6.226045], [3.867642, 8.411293, 6.571547], [6.203112, 6.770843, 6.572069], [8.429758, 4.915328, 6.572098]]}, "relaxed_by_dft_angstrom": {"symbols": ["Au", "Au", "Au", "Au", "Au", "Au", "Au", "Au", "Au", "Au", "Au", "Au", "Au", "Au", "Au", "Au", "Au", "Au", "Au", "Au", "Au", "Au", "Au", "Au", "Au", "Au", "Au", "Au", "Au", "Au", "Au", "Au", "Au", "Au", "Au", "Au", "Au", "Au", "Au", "Au", "Au", "Au", "Au", "Au", "Au", "Au", "Au", "Au", "Au", "Au", "Au", "Au", "Au", "Au", "Au", "Au", "Au", "Au", "Au", "Au", "Au", "Au", "Au", "Au", "Au", "Au", "Au", "Au", "Au", "Au", "Au", "Au", "Au", "Au", "Au", "Au", "Au", "Au", "Au", "Au", "Au", "Au", "Au", "Au", "Au", "Au", "Au", "Au", "Au", "Au", "Au", "Au", "Au", "Au", "Au", "Au", "Au", "Au", "Au", "Au"], "cell": [[8.748961, -2.91632, 0.0], [2.91632, 8.748961, 0.0], [1.749792, -0.583264, 21.268301]], "positions": [[10.526207, 2.264002, 17.208182], [4.684093, 2.327112, 16.847706], [4.674184, 5.304876, 17.207951], [7.659124, 2.337966, 17.210229], [10.451172, -0.59909, 17.207412], [11.932421, 3.810074, 19.191038], [6.125629, 3.748337, 19.205041], [9.05925, 0.8701, 19.289341], [3.245659, 0.915497, 19.188831], [3.271506, 3.769402, 19.191925], [0.018774, 0.001207, 0.010574], [10.532606, -0.584734, 21.27878], [10.524332, 2.340078, 21.271041], [2.928289, 2.911713, 0.018408], [2.920015, 5.836526, 0.010669], [1.5202, 1.441717, 2.098411], [10.181115, 1.48239, 2.097524], [10.206961, 4.336295, 2.100617], [4.393371, 4.381691, 2.000107], [7.326992, 1.503454, 2.084407], [2.926414, 2.98779, 4.081267], [3.001449, 5.850881, 4.082037], [5.793497, 2.913825, 4.07922], [8.778437, -0.053084, 4.081498], [8.768527, 2.92468, 4.441743], [2.686326, 1.989192, 14.716188], [10.850295, 3.246172, 14.715649], [4.344153, 4.324686, 14.715418], [6.682198, 2.663608, 14.71337], [9.05571, 0.869907, 15.075893], [4.681378, 2.329391, 12.634258], [4.146825, 6.405272, 12.732562], [9.359488, -1.122446, 12.734768], [8.755216, 2.871808, 12.718558], [11.051153, 1.176186, 12.731675], [9.642631, -3.206745, 10.644724], [9.061322, 0.867369, 10.63689], [2.629792, 2.049537, 10.64482], [10.822828, 3.202255, 10.644629], [4.391299, 4.384423, 10.652558], [8.771243, 2.922401, 8.655191], [2.401467, 4.075605, 8.557774], [4.697404, 2.379983, 8.570891], [4.093133, 6.374237, 8.554681], [9.305796, -1.153481, 8.556887], [10.766295, 3.262599, 6.573261], [4.396911, 4.381885, 6.213555], [6.770423, 2.588183, 6.576078], [9.108468, 0.927105, 6.574031], [2.602325, 2.005619, 6.5738], [4.693566, -0.652319, 17.208182], [10.516734, 5.243432, 16.847706], [7.590505, -0.527765, 17.207951], [1.826484, -0.578354, 17.210229], [7.534852, 5.233551, 17.207412], [6.09978, 0.893754, 19.191038], [9.041949, -2.084303, 19.205041], [6.142929, 6.702741, 19.289341], [9.0783, 3.831817, 19.188831], [9.104147, 6.685722, 19.191925], [5.851414, 2.917528, 0.010574], [7.616285, 5.247906, 21.27878], [4.691691, -0.576242, 21.271041], [8.760929, 5.828033, 0.018408], [5.836336, 0.003885, 0.010669], [7.352841, 4.358038, 2.098411], [4.348474, -1.433931, 2.097524], [4.374321, 1.419974, 2.100617], [7.309692, -1.450949, 2.000107], [4.410671, 7.336095, 2.084407], [8.759055, 5.90411, 4.081267], [5.917769, 0.018241, 4.082037], [11.626137, 5.830146, 4.07922], [5.862116, 5.779556, 4.081498], [2.935887, 0.008359, 4.441743], [8.518966, 4.905513, 14.716188], [5.017655, 0.329852, 14.715649], [7.260473, -1.507954, 14.715418], [9.598518, -3.169032, 14.71337], [6.139389, 6.702547, 15.075893], [10.514018, 5.245711, 12.634258], [7.063145, 0.572632, 12.732562], [6.443167, 4.710195, 12.734768], [2.922576, -0.044512, 12.718558], [5.218513, -1.740134, 12.731675], [6.72631, 2.625896, 10.644724], [6.145001, 6.700009, 10.63689], [8.462433, 4.965857, 10.64482], [4.990188, 0.285934, 10.644629], [7.307619, -1.448218, 10.652558], [2.938603, 0.00608, 8.655191], [5.317788, -1.757035, 8.557774], [10.530045, 5.296304, 8.570891], [7.009453, 0.541597, 8.554681], [6.389475, 4.67916, 8.556887], [4.933654, 0.346279, 6.573261], [7.313232, -1.450756, 6.213555], [3.854103, 8.420824, 6.576078], [6.192147, 6.759746, 6.574031], [8.434966, 4.92194, 6.5738]]}}, {"cell": "Σ5(100) twist boundary with one Be", "site": "interstitial, 8 neighbours at 2.34–2.56 Å and the next at 3.25", "energy_from_the_grain_eV": -0.811, "k_mesh": [4, 4, 2], "energy_eV": -1316440.783759375, "stress_GPa": [[1.321, -0.0238, -0.3919], [-0.0238, 1.2576, 0.1306], [-0.3919, 0.1306, -0.1874]], "total_site_moment_bohr_magnetons": 0.0, "start_made_by": "relaxation in the learned potential PET-OMat", "start_angstrom": {"symbols": ["Au", "Au", "Au", "Au", "Au", "Au", "Au", "Au", "Au", "Au", "Au", "Au", "Au", "Au", "Au", "Au", "Au", "Au", "Au", "Au", "Au", "Au", "Au", "Au", "Au", "Au", "Au", "Au", "Au", "Au", "Au", "Au", "Au", "Au", "Au", "Au", "Au", "Au", "Au", "Au", "Au", "Au", "Au", "Au", "Au", "Au", "Au", "Au", "Au", "Au", "Au", "Au", "Au", "Au", "Au", "Au", "Au", "Au", "Au", "Au", "Au", "Au", "Au", "Au", "Au", "Au", "Au", "Au", "Au", "Au", "Au", "Au", "Au", "Au", "Au", "Au", "Au", "Au", "Au", "Au", "Au", "Au", "Au", "Au", "Au", "Au", "Au", "Au", "Au", "Au", "Au", "Au", "Au", "Au", "Au", "Au", "Au", "Au", "Au", "Au", "Be"], "cell": [[8.748961, -2.91632, 0.0], [2.91632, 8.748961, 0.0], [1.749792, -0.583264, 21.268301]], "positions": [[10.772396, 2.149917, 17.134918], [4.790365, 2.277996, 16.902385], [4.911214, 5.216217, 17.22589], [7.837289, 2.347797, 17.186373], [10.702541, -0.684669, 17.286114], [12.118911, 3.74153, 19.177188], [6.324722, 3.703745, 19.251836], [9.251924, 0.840689, 19.280968], [3.463819, 0.81258, 19.215005], [3.457917, 3.720879, 19.218142], [0.184961, -0.054213, 0.052069], [10.704282, -0.631813, 21.2936], [10.686501, 2.288051, 21.281736], [3.093223, 2.862884, 0.02554], [3.07987, 5.801639, 0.012965], [1.65508, 1.409954, 2.106939], [10.310599, 1.445944, 2.111063], [10.336179, 4.289378, 2.099299], [4.510072, 4.365185, 2.00792], [7.464525, 1.457833, 2.104243], [3.056867, 2.9531, 4.072672], [3.09068, 5.831883, 4.114684], [5.890417, 2.892476, 4.052662], [8.906455, -0.095044, 4.110378], [8.801354, 2.907675, 4.428188], [2.44187, 2.068887, 14.638255], [10.615463, 3.314799, 14.698479], [4.086739, 4.378469, 14.78945], [6.553552, 2.775709, 14.737996], [8.94921, 0.891715, 15.021983], [4.517579, 2.418804, 12.6434], [3.964494, 6.459668, 12.747181], [9.131197, -1.076546, 12.709363], [8.577174, 2.952928, 12.672532], [10.880898, 1.246551, 12.706226], [9.484416, -3.154031, 10.603998], [8.908066, 0.924603, 10.630527], [2.472191, 2.112217, 10.630769], [10.681999, 3.267596, 10.643102], [4.238335, 4.437439, 10.642632], [8.675966, 2.976555, 8.648147], [2.283999, 4.121476, 8.545004], [4.567993, 2.423343, 8.551824], [3.969595, 6.411572, 8.556768], [9.186823, -1.100626, 8.549128], [10.691499, 3.298276, 6.541382], [4.368434, 4.385315, 6.227878], [6.688065, 2.626593, 6.603405], [8.991279, 0.974962, 6.583396], [2.482722, 2.046199, 6.545689], [4.93187, -0.702683, 17.154612], [10.605026, 5.128207, 16.915213], [7.898321, -0.718124, 17.280314], [1.976299, -0.627625, 17.160985], [7.730254, 5.216552, 17.266233], [6.3228, 0.839182, 19.200066], [9.263015, -2.173806, 19.273304], [6.303619, 6.683885, 19.275014], [9.282789, 3.750723, 19.191984], [9.272132, 6.635399, 19.241803], [6.023068, 2.881822, 0.026945], [7.771839, 5.210528, 21.293533], [4.856056, -0.627913, 21.286263], [8.919481, 5.772471, 0.032411], [6.012982, -0.03226, 0.013642], [7.478523, 4.329281, 2.10042], [4.4781, -1.463069, 2.110892], [4.515359, 1.381873, 2.086489], [7.42838, -1.467893, 2.011141], [4.54816, 7.288245, 2.114725], [8.88209, 5.873997, 4.072144], [6.008197, 0.004458, 4.113154], [11.717596, 5.807624, 4.054789], [5.988276, 5.737681, 4.111215], [2.970792, -0.007206, 4.430398], [8.360433, 5.006493, 14.658136], [4.665174, 0.359592, 14.644055], [7.047598, -1.407925, 14.769756], [9.457092, -3.121223, 14.763383], [6.007608, 6.660678, 15.009155], [10.38214, 5.324378, 12.649354], [6.859973, 0.660123, 12.724304], [6.238906, 4.765351, 12.732384], [2.700009, 0.013863, 12.651064], [5.061919, -1.682264, 12.682565], [6.575551, 2.697661, 10.629123], [5.992809, 6.748029, 10.623656], [8.323551, 5.026625, 10.630836], [4.835172, 0.360343, 10.642425], [7.153111, -1.393598, 10.638105], [2.841473, 0.061075, 8.644926], [5.204592, -1.705231, 8.545175], [10.399331, 5.337855, 8.541342], [6.88175, 0.593076, 8.569578], [6.279663, 4.728902, 8.555647], [4.86103, 0.386847, 6.542913], [7.283957, -1.444928, 6.225669], [3.77541, 8.45502, 6.601277], [6.083638, 6.806814, 6.583923], [8.3169, 4.961474, 6.544852], [6.582963, 0.72438, 15.962184]]}, "relaxed_by_dft_angstrom": {"symbols": ["Au", "Au", "Au", "Au", "Au", "Au", "Au", "Au", "Au", "Au", "Au", "Au", "Au", "Au", "Au", "Au", "Au", "Au", "Au", "Au", "Au", "Au", "Au", "Au", "Au", "Au", "Au", "Au", "Au", "Au", "Au", "Au", "Au", "Au", "Au", "Au", "Au", "Au", "Au", "Au", "Au", "Au", "Au", "Au", "Au", "Au", "Au", "Au", "Au", "Au", "Au", "Au", "Au", "Au", "Au", "Au", "Au", "Au", "Au", "Au", "Au", "Au", "Au", "Au", "Au", "Au", "Au", "Au", "Au", "Au", "Au", "Au", "Au", "Au", "Au", "Au", "Au", "Au", "Au", "Au", "Au", "Au", "Au", "Au", "Au", "Au", "Au", "Au", "Au", "Au", "Au", "Au", "Au", "Au", "Au", "Au", "Au", "Au", "Au", "Au", "Be"], "cell": [[8.748961, -2.91632, 0.0], [2.91632, 8.748961, 0.0], [1.749792, -0.583264, 21.268301]], "positions": [[10.75733, 2.154756, 17.138267], [4.79004, 2.287822, 16.903228], [4.895407, 5.230651, 17.230735], [7.83598, 2.35376, 17.187958], [10.689488, -0.680128, 17.278463], [12.106901, 3.74485, 19.185243], [6.313862, 3.699298, 19.24208], [9.243544, 0.844759, 19.27985], [3.451237, 0.822723, 19.210985], [3.451633, 3.725096, 19.219872], [0.185779, -0.057691, 0.052366], [10.702448, -0.627793, 21.290787], [10.681781, 2.291, 21.280784], [3.096678, 2.861244, 0.02247], [3.082474, 5.799169, 0.018509], [1.657988, 1.407546, 2.104483], [10.321842, 1.441889, 2.105232], [10.339101, 4.286587, 2.096868], [4.522407, 4.359489, 2.007279], [7.473545, 1.458599, 2.109907], [3.06131, 2.952057, 4.070592], [3.094474, 5.829585, 4.113831], [5.890999, 2.8867, 4.054588], [8.914024, -0.095098, 4.110075], [8.807521, 2.907901, 4.42714], [2.455038, 2.064688, 14.645905], [10.63677, 3.316864, 14.693633], [4.101694, 4.3733, 14.786101], [6.558177, 2.779695, 14.73641], [8.955366, 0.899381, 15.02114], [4.526725, 2.417032, 12.644518], [3.976093, 6.455119, 12.739126], [9.147349, -1.075981, 12.713383], [8.583194, 2.942854, 12.682288], [10.888456, 1.246155, 12.704496], [9.481675, -3.156323, 10.603701], [8.904317, 0.925364, 10.633597], [2.476071, 2.114333, 10.633581], [10.678435, 3.267182, 10.637559], [4.24388, 4.436967, 10.643584], [8.66268, 2.979399, 8.648789], [2.272572, 4.124978, 8.550835], [4.561236, 2.429368, 8.546161], [3.965584, 6.411092, 8.5592], [9.183051, -1.100808, 8.551584], [10.687084, 3.298715, 6.542236], [4.363637, 4.389195, 6.228928], [6.684133, 2.622322, 6.601479], [8.987099, 0.976794, 6.585476], [2.476635, 2.050699, 6.545992], [4.908422, -0.703697, 17.158668], [10.610689, 5.135771, 16.905429], [7.894668, -0.71039, 17.278572], [1.95782, -0.624469, 17.174568], [7.714891, 5.221678, 17.259247], [6.308915, 0.834607, 19.197377], [9.25287, -2.165305, 19.278243], [6.299907, 6.680895, 19.281301], [9.273653, 3.762806, 19.184929], [9.267852, 6.638772, 19.235688], [6.021527, 2.875723, 0.024087], [7.77167, 5.205864, 21.288619], [4.85105, -0.628313, 21.286659], [8.918394, 5.775081, 0.034974], [6.008648, -0.031921, 0.016706], [7.482892, 4.325332, 2.101606], [4.487345, -1.47001, 2.10861], [4.517144, 1.376455, 2.087353], [7.440524, -1.469188, 2.009899], [4.55782, 7.285561, 2.120021], [8.890862, 5.873487, 4.071425], [6.012533, 0.001405, 4.112674], [11.720392, 5.802503, 4.05561], [5.996415, 5.734083, 4.113363], [2.973808, -0.007943, 4.428235], [8.375798, 5.001376, 14.665121], [4.672737, 0.363588, 14.645796], [7.065749, -1.422806, 14.7657], [9.473768, -3.129785, 14.7498], [6.007616, 6.670128, 15.018939], [10.383316, 5.319759, 12.643067], [6.868337, 0.648133, 12.726991], [6.253466, 4.769535, 12.739439], [2.713226, 0.014576, 12.646125], [5.067366, -1.682133, 12.68868], [6.573125, 2.691857, 10.63198], [5.995246, 6.749464, 10.621093], [8.320887, 5.022792, 10.635749], [4.838842, 0.358015, 10.639361], [7.156877, -1.396922, 10.637709], [2.830981, 0.067326, 8.646168], [5.193031, -1.705238, 8.547457], [10.389993, 5.341503, 8.536046], [6.877071, 0.589813, 8.568714], [6.273798, 4.728363, 8.554461], [4.85573, 0.387006, 6.543393], [7.281101, -1.443707, 6.227832], [3.770101, 8.4526, 6.600457], [6.076315, 6.811669, 6.584642], [8.30823, 4.963478, 6.542705], [6.580338, 0.716507, 15.962184]]}}, {"cell": "Σ5(100) twist boundary with one Be", "site": "in place of one Au, 0.7 Å from site 1, with like sites only 2.70 Å apart, 9 neighbours at 2.34–2.89 Å and the next at 3.52", "energy_from_the_grain_eV": -0.499, "k_mesh": [4, 4, 2], "energy_eV": -1303276.943939419, "stress_GPa": [[2.5595, -0.0204, -0.4686], [-0.0204, 2.4411, 0.1776], [-0.4686, 0.1776, 1.0652]], "total_site_moment_bohr_magnetons": 0.0, "start_made_by": "relaxation in the learned potential PET-OMat", "start_angstrom": {"symbols": ["Au", "Au", "Au", "Au", "Au", "Au", "Au", "Au", "Au", "Au", "Au", "Au", "Au", "Au", "Au", "Au", "Au", "Au", "Au", "Au", "Au", "Au", "Au", "Au", "Au", "Au", "Au", "Au", "Au", "Au", "Au", "Au", "Au", "Au", "Au", "Au", "Au", "Au", "Au", "Au", "Au", "Au", "Au", "Au", "Au", "Au", "Au", "Au", "Au", "Au", "Au", "Au", "Au", "Au", "Au", "Au", "Au", "Au", "Au", "Au", "Au", "Au", "Au", "Au", "Au", "Au", "Au", "Au", "Au", "Au", "Au", "Au", "Au", "Au", "Au", "Be", "Au", "Au", "Au", "Au", "Au", "Au", "Au", "Au", "Au", "Au", "Au", "Au", "Au", "Au", "Au", "Au", "Au", "Au", "Au", "Au", "Au", "Au", "Au", "Au"], "cell": [[8.748961, -2.91632, 0.0], [2.91632, 8.748961, 0.0], [1.749792, -0.583264, 21.268301]], "positions": [[10.887827, 2.135912, 17.078831], [4.77557, 2.275969, 16.916998], [5.136022, 5.184512, 17.176061], [7.868592, 2.233044, 17.153178], [10.641575, -0.69328, 17.274513], [12.200106, 3.677619, 19.155925], [6.442617, 3.698259, 19.148072], [9.2633, 0.838043, 19.248832], [3.480011, 0.784321, 19.165958], [3.526108, 3.697393, 19.16641], [0.202694, -0.067067, 0.033347], [10.711118, -0.646703, 21.251843], [10.712703, 2.264724, 21.250986], [3.118853, 2.846023, -0.018661], [3.121436, 5.775691, -0.023896], [1.647951, 1.401386, 2.09393], [10.324549, 1.42214, 2.078132], [10.344182, 4.279584, 2.07775], [4.515805, 4.351558, 1.996328], [7.468774, 1.456908, 2.093021], [3.043345, 2.939729, 4.08054], [3.059157, 5.822766, 4.112696], [5.88516, 2.88894, 4.057219], [8.890402, -0.084395, 4.103298], [8.793244, 2.910694, 4.450314], [2.556311, 2.048953, 14.670399], [10.155076, 3.555146, 14.878954], [3.956599, 4.502166, 14.840586], [6.555334, 2.941282, 14.840895], [9.0011, 0.812981, 15.033866], [4.573175, 2.441252, 12.717023], [3.832025, 6.508319, 12.848807], [9.131899, -1.082849, 12.80541], [8.471701, 3.038208, 12.728514], [10.807498, 1.311075, 12.796347], [9.458513, -3.118215, 10.685588], [8.882839, 0.939483, 10.715385], [2.48278, 2.121176, 10.717197], [10.633258, 3.300732, 10.699481], [4.179429, 4.464561, 10.716536], [8.657605, 2.97652, 8.682181], [2.251655, 4.128747, 8.602395], [4.549199, 2.442246, 8.589205], [3.933003, 6.441312, 8.611665], [9.186833, -1.087105, 8.607493], [10.68596, 3.291847, 6.570889], [4.350941, 4.396456, 6.235176], [6.67562, 2.643201, 6.625979], [8.973587, 0.96409, 6.600861], [2.484274, 2.060713, 6.58115], [4.925973, -0.888216, 17.132088], [10.780814, 5.172372, 17.094671], [7.829445, -0.638936, 17.192625], [2.043699, -0.653408, 17.152566], [7.94162, 4.992108, 16.449682], [6.304217, 0.814443, 19.133543], [9.262103, -2.172777, 19.262635], [6.388307, 6.61428, 19.244245], [9.306619, 3.737823, 19.109168], [9.273247, 6.592273, 19.193215], [6.039285, 2.865732, -0.014565], [7.807527, 5.17308, 21.270001], [4.868214, -0.644663, 21.259709], [8.939296, 5.74355, -0.004147], [6.011143, -0.038095, -0.007127], [7.485916, 4.317995, 2.096651], [4.477802, -1.477133, 2.09651], [4.513089, 1.379692, 2.06932], [7.418965, -1.473433, 2.000879], [4.548473, 7.278732, 2.110955], [8.870685, 5.863045, 4.079582], [5.985015, 0.000476, 4.111701], [11.707552, 5.806931, 4.061573], [5.970347, 5.742258, 4.117556], [2.954782, -0.001933, 4.446308], [8.199824, 5.042874, 14.115136], [4.867324, 0.452115, 14.765921], [6.735402, -1.817607, 14.995], [9.436677, -3.085131, 14.810466], [6.058284, 6.729344, 14.95166], [10.287962, 5.355712, 12.716776], [6.921229, 0.649792, 12.888963], [6.180124, 4.836699, 12.782351], [2.718387, 0.005221, 12.734921], [5.054154, -1.653456, 12.755171], [6.542074, 2.723378, 10.655902], [5.948879, 6.781703, 10.6676], [8.275795, 5.066351, 10.620124], [4.837546, 0.381674, 10.71289], [7.138322, -1.35793, 10.699466], [2.830333, 0.077822, 8.687795], [5.192784, -1.673965, 8.569097], [10.387627, 5.359032, 8.576539], [6.876065, 0.614369, 8.614038], [6.233439, 4.759143, 8.573868], [4.859771, 0.396852, 6.563469], [7.270853, -1.436383, 6.234653], [3.755647, 8.476196, 6.626997], [6.060233, 6.820987, 6.600617], [8.31016, 4.974749, 6.575989]]}, "relaxed_by_dft_angstrom": {"symbols": ["Au", "Au", "Au", "Au", "Au", "Au", "Au", "Au", "Au", "Au", "Au", "Au", "Au", "Au", "Au", "Au", "Au", "Au", "Au", "Au", "Au", "Au", "Au", "Au", "Au", "Au", "Au", "Au", "Au", "Au", "Au", "Au", "Au", "Au", "Au", "Au", "Au", "Au", "Au", "Au", "Au", "Au", "Au", "Au", "Au", "Au", "Au", "Au", "Au", "Au", "Au", "Au", "Au", "Au", "Au", "Au", "Au", "Au", "Au", "Au", "Au", "Au", "Au", "Au", "Au", "Au", "Au", "Au", "Au", "Au", "Au", "Au", "Au", "Au", "Au", "Be", "Au", "Au", "Au", "Au", "Au", "Au", "Au", "Au", "Au", "Au", "Au", "Au", "Au", "Au", "Au", "Au", "Au", "Au", "Au", "Au", "Au", "Au", "Au", "Au"], "cell": [[8.748961, -2.91632, 0.0], [2.91632, 8.748961, 0.0], [1.749792, -0.583264, 21.268301]], "positions": [[10.874919, 2.12737, 17.073461], [4.801084, 2.267636, 16.933968], [5.115336, 5.199781, 17.181851], [7.866428, 2.246209, 17.163019], [10.643888, -0.692958, 17.271281], [12.173081, 3.683646, 19.153119], [6.415015, 3.697568, 19.164889], [9.261631, 0.84212, 19.250921], [3.46764, 0.793101, 19.170805], [3.516848, 3.702943, 19.177403], [0.199212, -0.070268, 0.019994], [10.711176, -0.644288, 21.251947], [10.703626, 2.269013, 21.255957], [3.117154, 2.845179, -0.005712], [3.115029, 5.780605, -0.015666], [1.655226, 1.397417, 2.091921], [10.333491, 1.423236, 2.083041], [10.348405, 4.278154, 2.076831], [4.528693, 4.345853, 2.001504], [7.477629, 1.45119, 2.099258], [3.055292, 2.939912, 4.079029], [3.072003, 5.822307, 4.113366], [5.890696, 2.876786, 4.061733], [8.903814, -0.090742, 4.106609], [8.802201, 2.909205, 4.445653], [2.538347, 2.038085, 14.674045], [10.220032, 3.557041, 14.857109], [3.951564, 4.471324, 14.847956], [6.568959, 2.917366, 14.834474], [8.971294, 0.830731, 15.012687], [4.556181, 2.44973, 12.711199], [3.861125, 6.488766, 12.846243], [9.135007, -1.074238, 12.798409], [8.494769, 3.022831, 12.732857], [10.81214, 1.306263, 12.782724], [9.461534, -3.12316, 10.69113], [8.880899, 0.944542, 10.698818], [2.478483, 2.124083, 10.706889], [10.643314, 3.306762, 10.697898], [4.191025, 4.463264, 10.710102], [8.650457, 2.985903, 8.67997], [2.244452, 4.137686, 8.599126], [4.541195, 2.446004, 8.580219], [3.937739, 6.441087, 8.611156], [9.180834, -1.084807, 8.602698], [10.685371, 3.300893, 6.568629], [4.347472, 4.40014, 6.240193], [6.67389, 2.644509, 6.625997], [8.971605, 0.97432, 6.598378], [2.471544, 2.064505, 6.574449], [4.921125, -0.885681, 17.118067], [10.760663, 5.180249, 17.090935], [7.832701, -0.613649, 17.191763], [2.039956, -0.651282, 17.153142], [7.916012, 5.003262, 16.466437], [6.290422, 0.809346, 19.13961], [9.246726, -2.16658, 19.251332], [6.380386, 6.62291, 19.241177], [9.280588, 3.755926, 19.112712], [9.266676, 6.598946, 19.189485], [6.035353, 2.86099, -0.009103], [7.795493, 5.177207, 21.268074], [4.863785, -0.645607, 21.26324], [8.933865, 5.745811, -0.006553], [6.013133, -0.036361, -0.006247], [7.488768, 4.313294, 2.09681], [4.492379, -1.486601, 2.090349], [4.5183, 1.369574, 2.076141], [7.438181, -1.482778, 1.992722], [4.558554, 7.274268, 2.111945], [8.886716, 5.85715, 4.076278], [5.994447, -0.011983, 4.10971], [11.719005, 5.799375, 4.060005], [5.987898, 5.735306, 4.124353], [2.964946, -0.008472, 4.441018], [8.23131, 5.020252, 14.147813], [4.868081, 0.467381, 14.754139], [6.738892, -1.790957, 14.99394], [9.428585, -3.087827, 14.801228], [6.038192, 6.721713, 14.949635], [10.296654, 5.364665, 12.719658], [6.914964, 0.645485, 12.866345], [6.204191, 4.818725, 12.794874], [2.727341, 0.008242, 12.734273], [5.044562, -1.663718, 12.765998], [6.544018, 2.714802, 10.660928], [5.955836, 6.776752, 10.677795], [8.287424, 5.059804, 10.630444], [4.836314, 0.382497, 10.713406], [7.139627, -1.361448, 10.699312], [2.817909, 0.083966, 8.69082], [5.176296, -1.669731, 8.580799], [10.383106, 5.366305, 8.574411], [6.868111, 0.609193, 8.605236], [6.236044, 4.754865, 8.583588], [4.854271, 0.401713, 6.55796], [7.270755, -1.433324, 6.237528], [3.753044, 8.474219, 6.62464], [6.056125, 6.825064, 6.606224], [8.303867, 4.98394, 6.574433]]}}], "run_times": ["r²SCAN equation of state in the DFT code (1 atoms): 14 s on 16 vCPUs (Intel Xeon).", "vibrations with the learned potential PET-OMat (108 atoms): 68 s on 16 vCPUs (Intel Xeon).", "search for sites, and vibrations, with the learned potential PET-OMat, 4 runs (96 to 108 atoms): 185 to 395 s each on 16 vCPUs (AMD EPYC).", "r²SCAN relaxation, 8 runs (96 to 109 atoms): 41 to 749 s each on 16 vCPUs (AMD EPYC, Intel Xeon).", "search for the boundary's structure with the learned potential PET-OMat, 3 runs (96 to 100 atoms): 54 to 71 s each on 16 vCPUs (AMD EPYC, Intel Xeon).", "r²SCAN relaxation, 7 runs (96 to 100 atoms): 173 to 608 s each on 60 vCPUs (AMD EPYC)."]}